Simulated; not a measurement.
{"material": "Li in Mo at 600 K", "family": "solutes at the grain boundaries of liners, plugs and other chip metals", "design": {"metal": "Mo", "solute": "Li", "kelvin": 600}, "subject": "A solute's segregation to high-angle grain boundaries of a metal", "method": "The DFT code: r²SCAN with PAW at 420 eV and Gaussian smearing of 0.2 eV, extrapolated to none, with spin where the host is Co, and a starting spin on solutes that may keep one. One solute lies in a crystal of 96 to 128 atoms, or at one of three high-angle boundaries in a periodic bicrystal of 80 to 112. The learned potential PET-OMat (or PET-MAD, for Ti, and for O and F in Co, Mo and W) picks up to four sites at each, and DFT relaxes them. The boundaries' widths, the harmonic vibrations and the thermal expansion come from such a potential. White and Coghlan's isotherm combines the sites. Each energy is corrected, from DFT's stress, for the strain that the cell would release if the grain could swell or the boundary widen. The boundary's stiffness is the potential's.", "check_against_measurements": {"summary": "No usable free energy of one solute was found measured in any of these metals, so the checks are on others. On fourteen pairs in Cu, Ni, Al, Pt and Nb, the change between two solutes was 0.28 eV off, against 0.46 for predicting no change, and on ten in Fe it was 0.55 against 0.35, mostly since P and S were 1.1 and 0.7 eV too strong, with nearly every large change in the right direction. The measured values were about 0.6 of ours, so the error grows with the strength. Four pairs in hcp metals were checked, which is too few for a verdict. Ca and Y in Mg (−0.37 and −0.25 eV) were near the −0.32 and −0.27 that we derived from single boundaries' profiles (Mouhib 2024, whose own value from the peak is about −0.16, and Robson 2016). Co and Cr in Zr were too strong by 1.2 and 0.5 eV, against tracer diffusion's −0.07 and 0 (Corvalán Moya 2007), and the cause is unchecked. In an as-grown Ru film, which needn't be at equilibrium, one impurity that segregates in our calculation wasn't enriched at the boundaries (Wang and co-workers). Nothing checks the deepest site or the added volume, and the clean boundaries' energies, which the reports print, failed a check against hot metals, by threefold in W and Mo.", "properties": {"free energy of segregation to the boundaries": {"bar": "unchecked", "least_change_taken_as_resolved": "0.7 eV"}}, "failed": {"a clean boundary's energy": "an error in a change of 0.60 in the logarithm, against a bar of 0.30 and 0.50 for predicting no change"}}, "limits": "Three ordered boundaries stand for a polycrystal's. The sites fill independently, so solutes neither attract nor repel one another, beyond their own images 5 to 10 Å away. Whether the solute would dissolve or precipitate isn't tested. A site is set aside if the boundary rebuilds around it and stays so without the solute. In the small cell one grain can slide about 1 Å towards a solute. Such sites are kept, and their number is rough. A solute with no preference comes out near −0.05 eV, since the sites that are counted can make several monolayers. The boundaries in Ti, hcp Co and Au include twins or other boundaries of low energy, since some that are more general rebuild in the potential. r²SCAN in the DFT code gives hcp Co a fault of −75 mJ/m², against a measured 27 (Korner 1983), and magnetises Pd, which is held nonmagnetic here. The causes are unchecked. A solute with spin starts from one state in each cell, and no lower one is sought. In test cells of non-magnetic metals, of which only Cu's had a grain boundary, other starts lowered none by more than 0.13 eV, except Co in Au (0.7 eV). At the twist boundaries of Ti and hcp Co, the k-mesh lacks some of the cell's symmetry along its long axis, which the DFT code may warn of. The effect wasn't measured.", "values": [{"property": "volume that one dissolved atom adds", "value": -2.855, "unit": "Å³"}, {"property": "free energy of segregation to the boundaries", "value": -0.605, "unit": "eV"}, {"property": "segregation energy at the deepest site that was calculated", "value": -0.92, "unit": "eV"}], "free_energy_of_segregation_eV_by_kelvin": {"400": -0.638, "500": -0.621, "600": -0.605, "700": -0.59, "800": -0.579, "900": -0.573}, "report": "Mo is bcc here, with a = 3.151 Å and a bulk modulus of 271 GPa.\nIn the grain, Li (in place of one Mo, 14 neighbours at 2.75–3.11 Å and the next at 4.46) changes the volume by -2.86 Å³, or -18% of one Mo atom's. The learned potential PET-OMat relaxed that cell, and r²SCAN relaxed it further.\nThe energy to move one Li from the grain to each site, without vibrations, so that a negative one attracts it. The learned potential PET-OMat picked and first relaxed these sites, and r²SCAN in the DFT code relaxed them further wherever its forces asked for that. A site's number names a place in that clean boundary, and is the same for every solute in this metal. Its count can take in other sites that are nearly alike.\n  Σ3(111) tilt, clean 2.05 J/m² at 0 K:\n    -0.68 eV, counted as 5.8 sites/nm² (interstitial, 11 neighbours at 2.22–2.90 Å and the next at 3.84)\n    -0.48 eV, counted as 11.6 sites/nm² (in place of one Mo, 0.2 Å from site 1, with like sites only 2.45 Å apart, 11 neighbours at 2.39–3.04 Å and the next at 4.03)\n    -0.19 eV, counted as 11.6 sites/nm² (in place of one Mo, 0.1 Å from site 2, 13 neighbours at 2.67–3.24 Å and the next at 3.73)\n  Σ5(310) tilt, clean 1.83 J/m² at 0 K:\n    -0.34 eV, counted as 12.7 sites/nm² (in place of one Mo, 0.1 Å from site 2, with like sites only 2.54 Å apart, 13 neighbours at 2.55–3.38 Å and the next at 4.01)\n    -0.06 eV, counted as 12.7 sites/nm² (in place of one Mo, 0.1 Å from site 3, 13 neighbours at 2.68–3.16 Å and the next at 4.02)\n    +0.18 eV, counted as 6.4 sites/nm² (interstitial, 9 neighbours at 2.27–3.02 Å and the next at 3.69)\n  Σ5(210) tilt, clean 2.24 J/m² at 0 K:\n    -0.92 eV, counted as 4.5 sites/nm² (in place of one Mo, 0.2 Å from site 1, 12 neighbours at 2.47–3.21 Å and the next at 4.15)\n    -0.74 eV, counted as 4.5 sites/nm² (interstitial, 10 neighbours at 2.37–2.94 Å and the next at 3.91)\n    -0.73 eV, counted as 4.5 sites/nm² (interstitial, 10 neighbours at 2.37–2.94 Å and the next at 3.91), with an unstable mode in the potential\nTo the three boundaries together, at 600 K and a quarter of a monolayer, the free energy of segregation is -0.60 eV. It would be -0.67 without the vibrations and thermal expansion, which are the learned potential's, on the structures that it relaxed.", "cells": [{"cell": "clean grain", "k_mesh": [6, 6, 6], "energy_eV": -635852.1504372944, "stress_GPa": [[0.0661, 0.0, -0.0], [0.0, 0.0661, 0.0], [-0.0, 0.0, 0.0661]], "total_site_moment_bohr_magnetons": 0.0, "start_made_by": "the ideal lattice", "start_angstrom": {"symbols": ["Mo", "Mo", "Mo", "Mo", "Mo", "Mo", "Mo", "Mo", "Mo", "Mo", "Mo", "Mo", "Mo", "Mo", "Mo", "Mo", "Mo", "Mo", "Mo", "Mo", "Mo", "Mo", "Mo", "Mo", "Mo", "Mo", "Mo", "Mo", "Mo", "Mo", "Mo", "Mo", "Mo", "Mo", "Mo", "Mo", "Mo", "Mo", "Mo", "Mo", "Mo", "Mo", "Mo", "Mo", "Mo", "Mo", "Mo", "Mo", "Mo", "Mo", "Mo", "Mo", "Mo", "Mo", "Mo", "Mo", "Mo", "Mo", "Mo", "Mo", "Mo", "Mo", "Mo", "Mo", "Mo", "Mo", "Mo", "Mo", "Mo", "Mo", "Mo", "Mo", "Mo", "Mo", "Mo", "Mo", "Mo", "Mo", "Mo", "Mo", "Mo", "Mo", "Mo", "Mo", "Mo", "Mo", "Mo", "Mo", "Mo", "Mo", "Mo", "Mo", "Mo", "Mo", "Mo", "Mo", "Mo", "Mo", "Mo", "Mo", "Mo", "Mo", "Mo", "Mo", "Mo", "Mo", "Mo", "Mo", "Mo", "Mo", "Mo", "Mo", "Mo", "Mo", "Mo", "Mo", "Mo", "Mo", "Mo", "Mo", "Mo", "Mo", "Mo", "Mo", "Mo", "Mo", "Mo", "Mo"], "cell": [[12.6044, 0.0, 0.0], [0.0, 12.6044, 0.0], [0.0, 0.0, 12.6044]], "positions": [[0.0, 0.0, 0.0], [1.57555, 1.57555, 1.57555], [0.0, 0.0, 3.1511], [1.57555, 1.57555, 4.72665], [0.0, 0.0, 6.3022], [1.57555, 1.57555, 7.87775], [0.0, 0.0, 9.4533], [1.57555, 1.57555, 11.02885], [0.0, 3.1511, 0.0], [1.57555, 4.72665, 1.57555], [0.0, 3.1511, 3.1511], [1.57555, 4.72665, 4.72665], [0.0, 3.1511, 6.3022], [1.57555, 4.72665, 7.87775], [0.0, 3.1511, 9.4533], [1.57555, 4.72665, 11.02885], [0.0, 6.3022, 0.0], [1.57555, 7.87775, 1.57555], [0.0, 6.3022, 3.1511], [1.57555, 7.87775, 4.72665], [0.0, 6.3022, 6.3022], [1.57555, 7.87775, 7.87775], [0.0, 6.3022, 9.4533], [1.57555, 7.87775, 11.02885], [0.0, 9.4533, 0.0], [1.57555, 11.02885, 1.57555], [0.0, 9.4533, 3.1511], [1.57555, 11.02885, 4.72665], [0.0, 9.4533, 6.3022], [1.57555, 11.02885, 7.87775], [0.0, 9.4533, 9.4533], [1.57555, 11.02885, 11.02885], [3.1511, 0.0, 0.0], [4.72665, 1.57555, 1.57555], [3.1511, 0.0, 3.1511], [4.72665, 1.57555, 4.72665], [3.1511, 0.0, 6.3022], [4.72665, 1.57555, 7.87775], [3.1511, 0.0, 9.4533], [4.72665, 1.57555, 11.02885], [3.1511, 3.1511, 0.0], [4.72665, 4.72665, 1.57555], [3.1511, 3.1511, 3.1511], [4.72665, 4.72665, 4.72665], [3.1511, 3.1511, 6.3022], [4.72665, 4.72665, 7.87775], [3.1511, 3.1511, 9.4533], [4.72665, 4.72665, 11.02885], [3.1511, 6.3022, 0.0], [4.72665, 7.87775, 1.57555], [3.1511, 6.3022, 3.1511], [4.72665, 7.87775, 4.72665], [3.1511, 6.3022, 6.3022], [4.72665, 7.87775, 7.87775], [3.1511, 6.3022, 9.4533], [4.72665, 7.87775, 11.02885], [3.1511, 9.4533, 0.0], [4.72665, 11.02885, 1.57555], [3.1511, 9.4533, 3.1511], [4.72665, 11.02885, 4.72665], [3.1511, 9.4533, 6.3022], [4.72665, 11.02885, 7.87775], [3.1511, 9.4533, 9.4533], [4.72665, 11.02885, 11.02885], [6.3022, 0.0, 0.0], [7.87775, 1.57555, 1.57555], [6.3022, 0.0, 3.1511], [7.87775, 1.57555, 4.72665], [6.3022, 0.0, 6.3022], [7.87775, 1.57555, 7.87775], [6.3022, 0.0, 9.4533], [7.87775, 1.57555, 11.02885], [6.3022, 3.1511, 0.0], [7.87775, 4.72665, 1.57555], [6.3022, 3.1511, 3.1511], [7.87775, 4.72665, 4.72665], [6.3022, 3.1511, 6.3022], [7.87775, 4.72665, 7.87775], [6.3022, 3.1511, 9.4533], [7.87775, 4.72665, 11.02885], [6.3022, 6.3022, 0.0], [7.87775, 7.87775, 1.57555], [6.3022, 6.3022, 3.1511], [7.87775, 7.87775, 4.72665], [6.3022, 6.3022, 6.3022], [7.87775, 7.87775, 7.87775], [6.3022, 6.3022, 9.4533], [7.87775, 7.87775, 11.02885], [6.3022, 9.4533, 0.0], [7.87775, 11.02885, 1.57555], [6.3022, 9.4533, 3.1511], [7.87775, 11.02885, 4.72665], [6.3022, 9.4533, 6.3022], [7.87775, 11.02885, 7.87775], [6.3022, 9.4533, 9.4533], [7.87775, 11.02885, 11.02885], [9.4533, 0.0, 0.0], [11.02885, 1.57555, 1.57555], [9.4533, 0.0, 3.1511], [11.02885, 1.57555, 4.72665], [9.4533, 0.0, 6.3022], [11.02885, 1.57555, 7.87775], [9.4533, 0.0, 9.4533], [11.02885, 1.57555, 11.02885], [9.4533, 3.1511, 0.0], [11.02885, 4.72665, 1.57555], [9.4533, 3.1511, 3.1511], [11.02885, 4.72665, 4.72665], [9.4533, 3.1511, 6.3022], [11.02885, 4.72665, 7.87775], [9.4533, 3.1511, 9.4533], [11.02885, 4.72665, 11.02885], [9.4533, 6.3022, 0.0], [11.02885, 7.87775, 1.57555], [9.4533, 6.3022, 3.1511], [11.02885, 7.87775, 4.72665], [9.4533, 6.3022, 6.3022], [11.02885, 7.87775, 7.87775], [9.4533, 6.3022, 9.4533], [11.02885, 7.87775, 11.02885], [9.4533, 9.4533, 0.0], [11.02885, 11.02885, 1.57555], [9.4533, 9.4533, 3.1511], [11.02885, 11.02885, 4.72665], [9.4533, 9.4533, 6.3022], [11.02885, 11.02885, 7.87775], [9.4533, 9.4533, 9.4533], [11.02885, 11.02885, 11.02885]]}, "relaxed_by_dft_angstrom": {"symbols": ["Mo", "Mo", "Mo", "Mo", "Mo", "Mo", "Mo", "Mo", "Mo", "Mo", "Mo", "Mo", "Mo", "Mo", "Mo", "Mo", "Mo", "Mo", "Mo", "Mo", "Mo", "Mo", "Mo", "Mo", "Mo", "Mo", "Mo", "Mo", "Mo", "Mo", "Mo", "Mo", "Mo", "Mo", "Mo", "Mo", "Mo", "Mo", "Mo", "Mo", "Mo", "Mo", "Mo", "Mo", "Mo", "Mo", "Mo", "Mo", "Mo", "Mo", "Mo", "Mo", "Mo", "Mo", "Mo", "Mo", "Mo", "Mo", "Mo", "Mo", "Mo", "Mo", "Mo", "Mo", "Mo", "Mo", "Mo", "Mo", "Mo", "Mo", "Mo", "Mo", "Mo", "Mo", "Mo", "Mo", "Mo", "Mo", "Mo", "Mo", "Mo", "Mo", "Mo", "Mo", "Mo", "Mo", "Mo", "Mo", "Mo", "Mo", "Mo", "Mo", "Mo", "Mo", "Mo", "Mo", "Mo", "Mo", "Mo", "Mo", "Mo", "Mo", "Mo", "Mo", "Mo", "Mo", "Mo", "Mo", "Mo", "Mo", "Mo", "Mo", "Mo", "Mo", "Mo", "Mo", "Mo", "Mo", "Mo", "Mo", "Mo", "Mo", "Mo", "Mo", "Mo", "Mo", "Mo", "Mo"], "cell": [[12.6044, 0.0, 0.0], [0.0, 12.6044, 0.0], [0.0, 0.0, 12.6044]], "positions": [[0.0, 0.0, 0.0], [1.57555, 1.57555, 1.57555], [0.0, 0.0, 3.1511], [1.57555, 1.57555, 4.72665], [0.0, 0.0, 6.3022], [1.57555, 1.57555, 7.87775], [0.0, 0.0, 9.4533], [1.57555, 1.57555, 11.02885], [0.0, 3.1511, 0.0], [1.57555, 4.72665, 1.57555], [0.0, 3.1511, 3.1511], [1.57555, 4.72665, 4.72665], [0.0, 3.1511, 6.3022], [1.57555, 4.72665, 7.87775], [0.0, 3.1511, 9.4533], [1.57555, 4.72665, 11.02885], [0.0, 6.3022, 0.0], [1.57555, 7.87775, 1.57555], [0.0, 6.3022, 3.1511], [1.57555, 7.87775, 4.72665], [0.0, 6.3022, 6.3022], [1.57555, 7.87775, 7.87775], [0.0, 6.3022, 9.4533], [1.57555, 7.87775, 11.02885], [0.0, 9.4533, 0.0], [1.57555, 11.02885, 1.57555], [0.0, 9.4533, 3.1511], [1.57555, 11.02885, 4.72665], [0.0, 9.4533, 6.3022], [1.57555, 11.02885, 7.87775], [0.0, 9.4533, 9.4533], [1.57555, 11.02885, 11.02885], [3.1511, 0.0, 0.0], [4.72665, 1.57555, 1.57555], [3.1511, 0.0, 3.1511], [4.72665, 1.57555, 4.72665], [3.1511, 0.0, 6.3022], [4.72665, 1.57555, 7.87775], [3.1511, 0.0, 9.4533], [4.72665, 1.57555, 11.02885], [3.1511, 3.1511, 0.0], [4.72665, 4.72665, 1.57555], [3.1511, 3.1511, 3.1511], [4.72665, 4.72665, 4.72665], [3.1511, 3.1511, 6.3022], [4.72665, 4.72665, 7.87775], [3.1511, 3.1511, 9.4533], [4.72665, 4.72665, 11.02885], [3.1511, 6.3022, 0.0], [4.72665, 7.87775, 1.57555], [3.1511, 6.3022, 3.1511], [4.72665, 7.87775, 4.72665], [3.1511, 6.3022, 6.3022], [4.72665, 7.87775, 7.87775], [3.1511, 6.3022, 9.4533], [4.72665, 7.87775, 11.02885], [3.1511, 9.4533, 0.0], [4.72665, 11.02885, 1.57555], [3.1511, 9.4533, 3.1511], [4.72665, 11.02885, 4.72665], [3.1511, 9.4533, 6.3022], [4.72665, 11.02885, 7.87775], [3.1511, 9.4533, 9.4533], [4.72665, 11.02885, 11.02885], [6.3022, 0.0, 0.0], [7.87775, 1.57555, 1.57555], [6.3022, 0.0, 3.1511], [7.87775, 1.57555, 4.72665], [6.3022, 0.0, 6.3022], [7.87775, 1.57555, 7.87775], [6.3022, 0.0, 9.4533], [7.87775, 1.57555, 11.02885], [6.3022, 3.1511, 0.0], [7.87775, 4.72665, 1.57555], [6.3022, 3.1511, 3.1511], [7.87775, 4.72665, 4.72665], [6.3022, 3.1511, 6.3022], [7.87775, 4.72665, 7.87775], [6.3022, 3.1511, 9.4533], [7.87775, 4.72665, 11.02885], [6.3022, 6.3022, 0.0], [7.87775, 7.87775, 1.57555], [6.3022, 6.3022, 3.1511], [7.87775, 7.87775, 4.72665], [6.3022, 6.3022, 6.3022], [7.87775, 7.87775, 7.87775], [6.3022, 6.3022, 9.4533], [7.87775, 7.87775, 11.02885], [6.3022, 9.4533, 0.0], [7.87775, 11.02885, 1.57555], [6.3022, 9.4533, 3.1511], [7.87775, 11.02885, 4.72665], [6.3022, 9.4533, 6.3022], [7.87775, 11.02885, 7.87775], [6.3022, 9.4533, 9.4533], [7.87775, 11.02885, 11.02885], [9.4533, 0.0, 0.0], [11.02885, 1.57555, 1.57555], [9.4533, 0.0, 3.1511], [11.02885, 1.57555, 4.72665], [9.4533, 0.0, 6.3022], [11.02885, 1.57555, 7.87775], [9.4533, 0.0, 9.4533], [11.02885, 1.57555, 11.02885], [9.4533, 3.1511, 0.0], [11.02885, 4.72665, 1.57555], [9.4533, 3.1511, 3.1511], [11.02885, 4.72665, 4.72665], [9.4533, 3.1511, 6.3022], [11.02885, 4.72665, 7.87775], [9.4533, 3.1511, 9.4533], [11.02885, 4.72665, 11.02885], [9.4533, 6.3022, 0.0], [11.02885, 7.87775, 1.57555], [9.4533, 6.3022, 3.1511], [11.02885, 7.87775, 4.72665], [9.4533, 6.3022, 6.3022], [11.02885, 7.87775, 7.87775], [9.4533, 6.3022, 9.4533], [11.02885, 7.87775, 11.02885], [9.4533, 9.4533, 0.0], [11.02885, 11.02885, 1.57555], [9.4533, 9.4533, 3.1511], [11.02885, 11.02885, 4.72665], [9.4533, 9.4533, 6.3022], [11.02885, 11.02885, 7.87775], [9.4533, 9.4533, 9.4533], [11.02885, 11.02885, 11.02885]]}}, {"cell": "grain with one Li", "site": "in place of one Mo, 14 neighbours at 2.75–3.11 Å and the next at 4.46", "energy_from_the_grain_eV": 0.0, "k_mesh": [6, 6, 6], "energy_eV": -631088.4519848792, "stress_GPa": [[0.4522, 0.0, -0.0], [0.0, 0.4522, -0.0], [-0.0, -0.0, 0.4522]], "total_site_moment_bohr_magnetons": 0.0, "start_made_by": "relaxation in the learned potential PET-OMat", "start_angstrom": {"symbols": ["Li", "Mo", "Mo", "Mo", "Mo", "Mo", "Mo", "Mo", "Mo", "Mo", "Mo", "Mo", "Mo", "Mo", "Mo", "Mo", "Mo", "Mo", "Mo", "Mo", "Mo", "Mo", "Mo", "Mo", "Mo", "Mo", "Mo", "Mo", "Mo", "Mo", "Mo", "Mo", "Mo", "Mo", "Mo", "Mo", "Mo", "Mo", "Mo", "Mo", "Mo", "Mo", "Mo", "Mo", "Mo", "Mo", "Mo", "Mo", "Mo", "Mo", "Mo", "Mo", "Mo", "Mo", "Mo", "Mo", "Mo", "Mo", "Mo", "Mo", "Mo", "Mo", "Mo", "Mo", "Mo", "Mo", "Mo", "Mo", "Mo", "Mo", "Mo", "Mo", "Mo", "Mo", "Mo", "Mo", "Mo", "Mo", "Mo", "Mo", "Mo", "Mo", "Mo", "Mo", "Mo", "Mo", "Mo", "Mo", "Mo", "Mo", "Mo", "Mo", "Mo", "Mo", "Mo", "Mo", "Mo", "Mo", "Mo", "Mo", "Mo", "Mo", "Mo", "Mo", "Mo", "Mo", "Mo", "Mo", "Mo", "Mo", "Mo", "Mo", "Mo", "Mo", "Mo", "Mo", "Mo", "Mo", "Mo", "Mo", "Mo", "Mo", "Mo", "Mo", "Mo", "Mo", "Mo", "Mo"], "cell": [[12.6044, 0.0, 0.0], [0.0, 12.6044, 0.0], [0.0, 0.0, 12.6044]], "positions": [[0.000457, 0.001355, 0.004553], [1.585318, 1.586216, 1.589414], [0.000457, 0.001355, 3.119014], [1.574742, 1.57564, 4.733721], [0.000457, 0.001355, 6.306753], [1.574742, 1.57564, 7.879784], [0.000457, 0.001355, 9.494492], [1.585318, 1.586216, 11.024092], [0.000457, 3.115816, 0.004553], [1.574742, 4.730524, 1.578837], [0.000457, 3.149198, 3.152396], [1.574667, 4.726291, 4.729488], [0.000457, 3.150888, 6.306753], [1.574667, 4.726291, 7.884017], [0.000457, 3.149198, 9.46111], [1.574742, 4.730524, 11.034668], [0.000457, 6.303555, 0.004553], [1.574742, 7.876587, 1.578837], [0.000457, 6.303555, 3.154085], [1.574667, 7.88082, 4.729488], [0.000457, 6.303555, 6.306753], [1.574667, 7.88082, 7.884017], [0.000457, 6.303555, 9.45942], [1.574742, 7.876587, 11.034668], [0.000457, 9.491294, 0.004553], [1.585318, 11.020894, 1.589414], [0.000457, 9.457912, 3.152396], [1.574742, 11.031471, 4.733721], [0.000457, 9.456223, 6.306753], [1.574742, 11.031471, 7.879784], [0.000457, 9.457912, 9.46111], [1.585318, 11.020894, 11.024092], [3.114918, 0.001355, 0.004553], [4.729626, 1.57564, 1.578837], [3.1483, 0.001355, 3.152396], [4.725393, 1.575565, 4.729488], [3.14999, 0.001355, 6.306753], [4.725393, 1.575565, 7.884017], [3.1483, 0.001355, 9.46111], [4.729626, 1.57564, 11.034668], [3.1483, 3.149198, 0.004553], [4.725393, 4.726291, 1.578762], [3.146883, 3.147781, 3.150978], [4.727404, 4.728302, 4.731499], [3.150253, 3.151151, 6.306753], [4.727404, 4.728302, 7.882006], [3.146883, 3.147781, 9.462527], [4.725393, 4.726291, 11.034743], [3.14999, 6.303555, 0.004553], [4.725393, 7.88082, 1.578762], [3.150253, 6.303555, 3.154349], [4.727404, 7.878809, 4.731499], [3.153136, 6.303555, 6.306753], [4.727404, 7.878809, 7.882006], [3.150253, 6.303555, 9.459157], [4.725393, 7.88082, 11.034743], [3.1483, 9.457912, 0.004553], [4.729626, 11.031471, 1.578837], [3.146883, 9.45933, 3.150978], [4.725393, 11.031546, 4.729488], [3.150253, 9.45596, 6.306753], [4.725393, 11.031546, 7.884017], [3.146883, 9.45933, 9.462527], [4.729626, 11.031471, 11.034668], [6.302657, 0.001355, 0.004553], [7.875689, 1.57564, 1.578837], [6.302657, 0.001355, 3.154085], [7.879922, 1.575565, 4.729488], [6.302657, 0.001355, 6.306753], [7.879922, 1.575565, 7.884017], [6.302657, 0.001355, 9.45942], [7.875689, 1.57564, 11.034668], [6.302657, 3.150888, 0.004553], [7.879922, 4.726291, 1.578762], [6.302657, 3.151151, 3.154349], [7.877911, 4.728302, 4.731499], [6.302657, 3.154035, 6.306753], [7.877911, 4.728302, 7.882006], [6.302657, 3.151151, 9.459157], [7.879922, 4.726291, 11.034743], [6.302657, 6.303555, 0.004553], [7.879922, 7.88082, 1.578762], [6.302657, 6.303555, 3.157232], [7.877911, 7.878809, 4.731499], [6.302657, 6.303555, 6.306753], [7.877911, 7.878809, 7.882006], [6.302657, 6.303555, 9.456274], [7.879922, 7.88082, 11.034743], [6.302657, 9.456223, 0.004553], [7.875689, 11.031471, 1.578837], [6.302657, 9.45596, 3.154349], [7.879922, 11.031546, 4.729488], [6.302657, 9.453076, 6.306753], [7.879922, 11.031546, 7.884017], [6.302657, 9.45596, 9.459157], [7.875689, 11.031471, 11.034668], [9.490396, 0.001355, 0.004553], [11.019996, 1.586216, 1.589414], [9.457014, 0.001355, 3.152396], [11.030573, 1.57564, 4.733721], [9.455325, 0.001355, 6.306753], [11.030573, 1.57564, 7.879784], [9.457014, 0.001355, 9.46111], [11.019996, 1.586216, 11.024092], [9.457014, 3.149198, 0.004553], [11.030573, 4.730524, 1.578837], [9.458432, 3.147781, 3.150978], [11.030648, 4.726291, 4.729488], [9.455061, 3.151151, 6.306753], [11.030648, 4.726291, 7.884017], [9.458432, 3.147781, 9.462527], [11.030573, 4.730524, 11.034668], [9.455325, 6.303555, 0.004553], [11.030573, 7.876587, 1.578837], [9.455061, 6.303555, 3.154349], [11.030648, 7.88082, 4.729488], [9.452178, 6.303555, 6.306753], [11.030648, 7.88082, 7.884017], [9.455061, 6.303555, 9.459157], [11.030573, 7.876587, 11.034668], [9.457014, 9.457912, 0.004553], [11.019996, 11.020894, 1.589414], [9.458432, 9.45933, 3.150978], [11.030573, 11.031471, 4.733721], [9.455061, 9.45596, 6.306753], [11.030573, 11.031471, 7.879784], [9.458432, 9.45933, 9.462527], [11.019996, 11.020894, 11.024092]]}, "relaxed_by_dft_angstrom": {"symbols": ["Li", "Mo", "Mo", "Mo", "Mo", "Mo", "Mo", "Mo", "Mo", "Mo", "Mo", "Mo", "Mo", "Mo", "Mo", "Mo", "Mo", "Mo", "Mo", "Mo", "Mo", "Mo", "Mo", "Mo", "Mo", "Mo", "Mo", "Mo", "Mo", "Mo", "Mo", "Mo", "Mo", "Mo", "Mo", "Mo", "Mo", "Mo", "Mo", "Mo", "Mo", "Mo", "Mo", "Mo", "Mo", "Mo", "Mo", "Mo", "Mo", "Mo", "Mo", "Mo", "Mo", "Mo", "Mo", "Mo", "Mo", "Mo", "Mo", "Mo", "Mo", "Mo", "Mo", "Mo", "Mo", "Mo", "Mo", "Mo", "Mo", "Mo", "Mo", "Mo", "Mo", "Mo", "Mo", "Mo", "Mo", "Mo", "Mo", "Mo", "Mo", "Mo", "Mo", "Mo", "Mo", "Mo", "Mo", "Mo", "Mo", "Mo", "Mo", "Mo", "Mo", "Mo", "Mo", "Mo", "Mo", "Mo", "Mo", "Mo", "Mo", "Mo", "Mo", "Mo", "Mo", "Mo", "Mo", "Mo", "Mo", "Mo", "Mo", "Mo", "Mo", "Mo", "Mo", "Mo", "Mo", "Mo", "Mo", "Mo", "Mo", "Mo", "Mo", "Mo", "Mo", "Mo", "Mo", "Mo"], "cell": [[12.6044, 0.0, 0.0], [0.0, 12.6044, 0.0], [0.0, 0.0, 12.6044]], "positions": [[0.000457, 0.001355, 0.004553], [1.587124, 1.588022, 1.591219], [0.000457, 0.001355, 3.113765], [1.573776, 1.574674, 4.734641], [0.000457, 0.001355, 6.306753], [1.573776, 1.574674, 7.878864], [0.000457, 0.001355, 9.499741], [1.587124, 1.588022, 11.022286], [0.000457, 3.110567, 0.004553], [1.573776, 4.731444, 1.577872], [0.000457, 3.152346, 3.155543], [1.574968, 4.725281, 4.728479], [0.000457, 3.151348, 6.306753], [1.574968, 4.725281, 7.885027], [0.000457, 3.152346, 9.457962], [1.573776, 4.731444, 11.035634], [0.000457, 6.303555, 0.004553], [1.573776, 7.875667, 1.577872], [0.000457, 6.303555, 3.154546], [1.574968, 7.881829, 4.728479], [0.000457, 6.303555, 6.306753], [1.574968, 7.881829, 7.885027], [0.000457, 6.303555, 9.45896], [1.573776, 7.875667, 11.035634], [0.000457, 9.496543, 0.004553], [1.587124, 11.019089, 1.591219], [0.000457, 9.454765, 3.155543], [1.573776, 11.032437, 4.734641], [0.000457, 9.455762, 6.306753], [1.573776, 11.032437, 7.878864], [0.000457, 9.454765, 9.457962], [1.587124, 11.019089, 11.022286], [3.109669, 0.001355, 0.004553], [4.730546, 1.574674, 1.577872], [3.151448, 0.001355, 3.155543], [4.724383, 1.575866, 4.728479], [3.15045, 0.001355, 6.306753], [4.724383, 1.575866, 7.885027], [3.151448, 0.001355, 9.457962], [4.730546, 1.574674, 11.035634], [3.151448, 3.152346, 0.004553], [4.724383, 4.725281, 1.579063], [3.146058, 3.146956, 3.150153], [4.727635, 4.728533, 4.73173], [3.150255, 3.151153, 6.306753], [4.727635, 4.728533, 7.881775], [3.146058, 3.146956, 9.463352], [4.724383, 4.725281, 11.034442], [3.15045, 6.303555, 0.004553], [4.724383, 7.881829, 1.579063], [3.150255, 6.303555, 3.154351], [4.727635, 7.878578, 4.73173], [3.157431, 6.303555, 6.306753], [4.727635, 7.878578, 7.881775], [3.150255, 6.303555, 9.459155], [4.724383, 7.881829, 11.034442], [3.151448, 9.454765, 0.004553], [4.730546, 11.032437, 1.577872], [3.146058, 9.460155, 3.150153], [4.724383, 11.031245, 4.728479], [3.150255, 9.455957, 6.306753], [4.724383, 11.031245, 7.885027], [3.146058, 9.460155, 9.463352], [4.730546, 11.032437, 11.035634], [6.302657, 0.001355, 0.004553], [7.874769, 1.574674, 1.577872], [6.302657, 0.001355, 3.154546], [7.880931, 1.575866, 4.728479], [6.302657, 0.001355, 6.306753], [7.880931, 1.575866, 7.885027], [6.302657, 0.001355, 9.45896], [7.874769, 1.574674, 11.035634], [6.302657, 3.151348, 0.004553], [7.880931, 4.725281, 1.579063], [6.302657, 3.151153, 3.154351], [7.87768, 4.728533, 4.73173], [6.302657, 3.158329, 6.306753], [7.87768, 4.728533, 7.881775], [6.302657, 3.151153, 9.459155], [7.880931, 4.725281, 11.034442], [6.302657, 6.303555, 0.004553], [7.880931, 7.881829, 1.579063], [6.302657, 6.303555, 3.161527], [7.87768, 7.878578, 4.73173], [6.302657, 6.303555, 6.306753], [7.87768, 7.878578, 7.881775], [6.302657, 6.303555, 9.451979], [7.880931, 7.881829, 11.034442], [6.302657, 9.455762, 0.004553], [7.874769, 11.032437, 1.577872], [6.302657, 9.455957, 3.154351], [7.880931, 11.031245, 4.728479], [6.302657, 9.448781, 6.306753], [7.880931, 11.031245, 7.885027], [6.302657, 9.455957, 9.459155], [7.874769, 11.032437, 11.035634], [9.495645, 0.001355, 0.004553], [11.018191, 1.588022, 1.591219], [9.453867, 0.001355, 3.155543], [11.031538, 1.574674, 4.734641], [9.454864, 0.001355, 6.306753], [11.031538, 1.574674, 7.878864], [9.453867, 0.001355, 9.457962], [11.018191, 1.588022, 11.022286], [9.453867, 3.152346, 0.004553], [11.031538, 4.731444, 1.577872], [9.459257, 3.146956, 3.150153], [11.030347, 4.725281, 4.728479], [9.455059, 3.151153, 6.306753], [11.030347, 4.725281, 7.885027], [9.459257, 3.146956, 9.463352], [11.031538, 4.731444, 11.035634], [9.454864, 6.303555, 0.004553], [11.031538, 7.875667, 1.577872], [9.455059, 6.303555, 3.154351], [11.030347, 7.881829, 4.728479], [9.447883, 6.303555, 6.306753], [11.030347, 7.881829, 7.885027], [9.455059, 6.303555, 9.459155], [11.031538, 7.875667, 11.035634], [9.453867, 9.454765, 0.004553], [11.018191, 11.019089, 1.591219], [9.459257, 9.460155, 3.150153], [11.031538, 11.032437, 4.734641], [9.455059, 9.455957, 6.306753], [11.031538, 11.032437, 7.878864], [9.459257, 9.460155, 9.463352], [11.018191, 11.019089, 11.022286]]}}, {"cell": "clean Σ3(111) tilt boundary", "k_mesh": [5, 5, 2], "energy_eV": -476871.49597638065, "stress_GPa": [[2.1327, -0.0106, -0.0031], [-0.0106, 2.119, -0.0477], [-0.0031, -0.0477, 0.9486]], "total_site_moment_bohr_magnetons": 0.0, "start_made_by": "relaxation in the learned potential PET-OMat", "start_angstrom": {"symbols": ["Mo", "Mo", "Mo", "Mo", "Mo", "Mo", "Mo", "Mo", "Mo", "Mo", "Mo", "Mo", "Mo", "Mo", "Mo", "Mo", "Mo", "Mo", "Mo", "Mo", "Mo", "Mo", "Mo", "Mo", "Mo", "Mo", "Mo", "Mo", "Mo", "Mo", "Mo", "Mo", "Mo", "Mo", "Mo", "Mo", "Mo", "Mo", "Mo", "Mo", "Mo", "Mo", "Mo", "Mo", "Mo", "Mo", "Mo", "Mo", "Mo", "Mo", "Mo", "Mo", "Mo", "Mo", "Mo", "Mo", "Mo", "Mo", "Mo", "Mo", "Mo", "Mo", "Mo", "Mo", "Mo", "Mo", "Mo", "Mo", "Mo", "Mo", "Mo", "Mo", "Mo", "Mo", "Mo", "Mo", "Mo", "Mo", "Mo", "Mo", "Mo", "Mo", "Mo", "Mo", "Mo", "Mo", "Mo", "Mo", "Mo", "Mo", "Mo", "Mo", "Mo", "Mo", "Mo", "Mo"], "cell": [[8.912657, 0.0, 0.0], [4.456328, 7.718587, 0.0], [-1.931076, 0.771859, 22.430559]], "positions": [[-0.902626, 1.562331, 17.290466], [1.399694, 2.72393, 18.512611], [3.628939, 4.012371, 19.229863], [-0.82497, 1.433999, 20.139424], [1.400977, 2.724007, 21.103054], [3.631038, 4.007791, 21.969558], [1.105023, 0.664023, 0.485486], [3.335085, 1.947806, 1.35199], [5.561031, 3.237814, 2.315621], [1.107122, 0.659443, 3.225182], [3.336367, 1.947883, 3.942433], [5.638687, 3.109482, 5.164578], [1.254547, 2.976905, 16.066221], [5.712955, 8.122096, 15.34456], [3.481143, 1.694458, 14.435229], [1.254851, 2.977047, 13.47698], [5.709964, 8.125701, 12.613772], [3.482292, 1.692371, 11.679407], [1.25377, 2.979443, 10.775637], [1.254262, 0.405406, 9.841272], [3.48121, 1.694767, 8.978065], [1.254918, 2.977355, 8.019815], [1.25127, 0.409011, 7.110484], [3.481514, 1.694908, 6.388823], [1.325538, 5.421625, 17.290466], [3.627858, 6.583223, 18.512611], [5.857103, 7.871664, 19.229863], [1.403195, 5.293293, 20.139424], [3.629141, 6.5833, 21.103054], [5.859202, 7.867084, 21.969558], [3.333187, 4.523316, 0.485486], [5.563249, 5.8071, 1.35199], [7.789195, 7.097108, 2.315621], [3.335286, 4.518736, 3.225182], [5.564531, 5.807177, 3.942433], [7.866851, 6.968776, 5.164578], [3.482712, 6.836199, 16.066221], [3.484791, 4.262803, 15.34456], [5.709307, 5.553752, 14.435229], [3.483015, 6.83634, 13.47698], [3.4818, 4.266408, 12.613772], [5.710456, 5.551664, 11.679407], [3.481934, 6.838736, 10.775637], [3.482426, 4.264699, 9.841272], [5.709375, 5.55406, 8.978065], [3.483082, 6.836649, 8.019815], [3.479435, 4.268304, 7.110484], [5.709678, 5.554202, 6.388823], [3.553702, 1.562331, 17.290466], [5.856023, 2.72393, 18.512611], [8.085267, 4.012371, 19.229863], [3.631359, 1.433999, 20.139424], [5.857305, 2.724007, 21.103054], [8.087367, 4.007791, 21.969558], [5.561351, 0.664023, 0.485486], [7.791413, 1.947806, 1.35199], [10.017359, 3.237814, 2.315621], [5.56345, 0.659443, 3.225182], [7.792695, 1.947883, 3.942433], [10.095016, 3.109482, 5.164578], [5.710876, 2.976905, 16.066221], [10.169283, 8.122096, 15.34456], [7.937472, 1.694458, 14.435229], [5.711179, 2.977047, 13.47698], [10.166292, 8.125701, 12.613772], [7.93862, 1.692371, 11.679407], [5.710098, 2.979443, 10.775637], [5.71059, 0.405406, 9.841272], [7.937539, 1.694767, 8.978065], [5.711246, 2.977355, 8.019815], [5.707599, 0.409011, 7.110484], [7.937842, 1.694908, 6.388823], [5.781867, 5.421625, 17.290466], [8.084187, 6.583223, 18.512611], [10.313432, 7.871664, 19.229863], [5.859523, 5.293293, 20.139424], [8.085469, 6.5833, 21.103054], [10.315531, 7.867084, 21.969558], [7.789516, 4.523316, 0.485486], [10.019577, 5.8071, 1.35199], [12.245523, 7.097108, 2.315621], [7.791615, 4.518736, 3.225182], [10.020859, 5.807177, 3.942433], [12.32318, 6.968776, 5.164578], [7.93904, 6.836199, 16.066221], [7.941119, 4.262803, 15.34456], [10.165636, 5.553752, 14.435229], [7.939343, 6.83634, 13.47698], [7.938128, 4.266408, 12.613772], [10.166784, 5.551664, 11.679407], [7.938262, 6.838736, 10.775637], [7.938754, 4.264699, 9.841272], [10.165703, 5.55406, 8.978065], [7.93941, 6.836649, 8.019815], [7.935763, 4.268304, 7.110484], [10.166006, 5.554202, 6.388823]]}, "relaxed_by_dft_angstrom": {"symbols": ["Mo", "Mo", "Mo", "Mo", "Mo", "Mo", "Mo", "Mo", "Mo", "Mo", "Mo", "Mo", "Mo", "Mo", "Mo", "Mo", "Mo", "Mo", "Mo", "Mo", "Mo", "Mo", "Mo", "Mo", "Mo", "Mo", "Mo", "Mo", "Mo", "Mo", "Mo", "Mo", "Mo", "Mo", "Mo", "Mo", "Mo", "Mo", "Mo", "Mo", "Mo", "Mo", "Mo", "Mo", "Mo", "Mo", "Mo", "Mo", "Mo", "Mo", "Mo", "Mo", "Mo", "Mo", "Mo", "Mo", "Mo", "Mo", "Mo", "Mo", "Mo", "Mo", "Mo", "Mo", "Mo", "Mo", "Mo", "Mo", "Mo", "Mo", "Mo", "Mo", "Mo", "Mo", "Mo", "Mo", "Mo", "Mo", "Mo", "Mo", "Mo", "Mo", "Mo", "Mo", "Mo", "Mo", "Mo", "Mo", "Mo", "Mo", "Mo", "Mo", "Mo", "Mo", "Mo", "Mo"], "cell": [[8.912657, 0.0, 0.0], [4.456328, 7.718587, 0.0], [-1.931076, 0.771859, 22.430559]], "positions": [[-0.900266, 1.562659, 17.299248], [1.403379, 2.722577, 18.505559], [3.626514, 4.017454, 19.21225], [-0.82319, 1.432791, 20.157596], [1.39836, 2.728034, 21.085466], [3.630454, 4.008203, 21.99138], [1.105607, 0.66361, 0.463664], [3.337702, 1.943779, 1.369579], [5.559251, 3.239023, 2.297448], [1.109548, 0.654359, 3.242795], [3.332682, 1.949237, 3.949485], [5.636327, 3.109155, 5.155797], [1.253321, 2.978602, 16.075356], [5.714002, 8.118224, 15.353528], [3.479322, 1.69687, 14.428457], [1.25583, 2.973703, 13.498294], [5.709014, 8.126909, 12.601157], [3.481327, 1.693572, 11.690782], [1.254734, 2.978241, 10.764262], [1.255211, 0.404198, 9.853887], [3.480231, 1.69811, 8.95675], [1.256739, 2.974943, 8.026587], [1.250223, 0.412883, 7.101516], [3.48274, 1.693211, 6.379689], [1.327898, 5.421952, 17.299248], [3.631543, 6.58187, 18.505559], [5.854678, 7.876748, 19.21225], [1.404974, 5.292084, 20.157596], [3.626524, 6.587328, 21.085466], [5.858618, 7.867497, 21.99138], [3.333771, 4.522904, 0.463664], [5.565866, 5.803073, 1.369579], [7.787415, 7.098316, 2.297448], [3.337712, 4.513653, 3.242795], [5.560846, 5.80853, 3.949485], [7.864491, 6.968448, 5.155797], [3.481485, 6.837896, 16.075356], [3.485838, 4.258931, 15.353528], [5.707486, 5.556164, 14.428457], [3.483994, 6.832996, 13.498294], [3.48085, 4.267615, 12.601157], [5.709491, 5.552866, 11.690782], [3.482898, 6.837535, 10.764262], [3.483375, 4.263492, 9.853887], [5.708395, 5.557404, 8.95675], [3.484903, 6.834237, 8.026587], [3.478387, 4.272176, 7.101516], [5.710904, 5.552505, 6.379689], [3.556062, 1.562659, 17.299248], [5.859707, 2.722577, 18.505559], [8.082842, 4.017454, 19.21225], [3.633139, 1.432791, 20.157596], [5.854688, 2.728034, 21.085466], [8.086783, 4.008203, 21.99138], [5.561936, 0.66361, 0.463664], [7.79403, 1.943779, 1.369579], [10.01558, 3.239023, 2.297448], [5.565876, 0.654359, 3.242795], [7.789011, 1.949237, 3.949485], [10.092656, 3.109155, 5.155797], [5.70965, 2.978602, 16.075356], [10.17033, 8.118224, 15.353528], [7.935651, 1.69687, 14.428457], [5.712159, 2.973703, 13.498294], [10.165342, 8.126909, 12.601157], [7.937656, 1.693572, 11.690782], [5.711063, 2.978241, 10.764262], [5.71154, 0.404198, 9.853887], [7.936559, 1.69811, 8.95675], [5.713068, 2.974943, 8.026587], [5.706552, 0.412883, 7.101516], [7.939069, 1.693211, 6.379689], [5.784226, 5.421952, 17.299248], [8.087871, 6.58187, 18.505559], [10.311006, 7.876748, 19.21225], [5.861303, 5.292084, 20.157596], [8.082852, 6.587328, 21.085466], [10.314947, 7.867497, 21.99138], [7.7901, 4.522904, 0.463664], [10.022194, 5.803073, 1.369579], [12.243744, 7.098316, 2.297448], [7.79404, 4.513653, 3.242795], [10.017175, 5.80853, 3.949485], [12.32082, 6.968448, 5.155797], [7.937814, 6.837896, 16.075356], [7.942166, 4.258931, 15.353528], [10.163815, 5.556164, 14.428457], [7.940323, 6.832996, 13.498294], [7.937178, 4.267615, 12.601157], [10.16582, 5.552866, 11.690782], [7.939227, 6.837535, 10.764262], [7.939704, 4.263492, 9.853887], [10.164723, 5.557404, 8.95675], [7.941232, 6.834237, 8.026587], [7.934716, 4.272176, 7.101516], [10.167233, 5.552505, 6.379689]]}}, {"cell": "Σ3(111) tilt boundary with one Li", "site": "interstitial, 11 neighbours at 2.22–2.90 Å and the next at 3.84", "energy_from_the_grain_eV": -0.676, "k_mesh": [5, 5, 2], "energy_eV": -477076.01534834923, "stress_GPa": [[1.3052, -0.0001, 0.1701], [-0.0001, 1.3133, -0.3126], [0.1701, -0.3126, -1.0516]], "total_site_moment_bohr_magnetons": 0.0, "start_made_by": "relaxation in the learned potential PET-OMat", "start_angstrom": {"symbols": ["Mo", "Mo", "Mo", "Mo", "Mo", "Mo", "Mo", "Mo", "Mo", "Mo", "Mo", "Mo", "Mo", "Mo", "Mo", "Mo", "Mo", "Mo", "Mo", "Mo", "Mo", "Mo", "Mo", "Mo", "Mo", "Mo", "Mo", "Mo", "Mo", "Mo", "Mo", "Mo", "Mo", "Mo", "Mo", "Mo", "Mo", "Mo", "Mo", "Mo", "Mo", "Mo", "Mo", "Mo", "Mo", "Mo", "Mo", "Mo", "Mo", "Mo", "Mo", "Mo", "Mo", "Mo", "Mo", "Mo", "Mo", "Mo", "Mo", "Mo", "Mo", "Mo", "Mo", "Mo", "Mo", "Mo", "Mo", "Mo", "Mo", "Mo", "Mo", "Mo", "Mo", "Mo", "Mo", "Mo", "Mo", "Mo", "Mo", "Mo", "Mo", "Mo", "Mo", "Mo", "Mo", "Mo", "Mo", "Mo", "Mo", "Mo", "Mo", "Mo", "Mo", "Mo", "Mo", "Mo", "Li"], "cell": [[8.912657, 0.0, 0.0], [4.456328, 7.718587, 0.0], [-1.931076, 0.771859, 22.430559]], "positions": [[-0.908681, 1.561747, 17.303105], [1.380804, 2.767289, 18.524978], [3.597136, 4.052947, 19.509024], [-0.85986, 1.479695, 20.178481], [1.343497, 2.752715, 21.125538], [3.599066, 4.044489, 22.076441], [1.074953, 0.699093, 0.499959], [3.303685, 1.975314, 1.398915], [5.530582, 3.271009, 2.342173], [1.082055, 0.684303, 3.269562], [3.301838, 1.977642, 3.968533], [5.628239, 3.110338, 5.162431], [1.277646, 2.945576, 16.065829], [5.728835, 8.079048, 15.347262], [3.496486, 1.635863, 14.392701], [1.250193, 2.92407, 13.467266], [5.723154, 8.091623, 12.582869], [3.495999, 1.654334, 11.667947], [1.265314, 2.94281, 10.742243], [1.269355, 0.372147, 9.839341], [3.4923, 1.666065, 8.945933], [1.266608, 2.944733, 8.015576], [1.260335, 0.387357, 7.091341], [3.494179, 1.667696, 6.381281], [1.29483, 5.441355, 17.293293], [3.599558, 6.628402, 18.540347], [5.820153, 7.919004, 19.236456], [1.352198, 5.342674, 20.205168], [3.594563, 6.651498, 21.128527], [5.823994, 7.906224, 22.021074], [3.300427, 4.559317, 0.497138], [5.536119, 5.841553, 1.399617], [7.759798, 7.13, 2.32259], [3.30892, 4.544121, 3.270798], [5.534135, 5.843122, 3.968545], [7.857327, 6.969347, 5.16571], [3.498673, 6.777125, 16.07916], [3.499967, 4.226749, 15.071259], [5.743647, 5.528446, 14.388593], [3.500336, 6.8226, 13.469853], [3.496051, 4.232084, 12.527561], [5.728342, 5.521109, 11.667511], [3.497105, 6.808476, 10.742964], [3.496568, 4.232391, 9.824217], [5.72244, 5.529104, 8.94571], [3.496893, 6.808023, 8.015603], [3.487984, 4.247021, 7.094498], [5.722167, 5.526814, 6.381285], [3.552151, 1.527272, 17.316552], [5.806076, 2.774252, 18.51318], [8.048301, 4.054687, 19.227124], [3.599927, 1.449329, 20.210839], [5.846169, 2.752225, 21.122863], [8.055189, 4.042825, 22.01912], [5.53165, 0.694736, 0.497681], [7.768401, 1.975364, 1.397983], [9.986597, 3.272724, 2.321689], [5.538583, 0.682485, 3.27071], [7.765987, 1.978041, 3.967771], [10.085015, 3.110853, 5.165175], [5.733121, 2.938043, 16.051141], [10.190607, 8.078057, 15.34228], [7.957345, 1.650898, 14.418009], [5.749993, 2.92409, 13.464532], [10.184096, 8.091837, 12.581992], [7.952837, 1.658248, 11.664315], [5.728528, 2.942941, 10.741169], [5.724171, 0.371821, 9.839157], [7.949067, 1.668027, 8.945996], [5.727263, 2.944807, 8.016074], [5.716318, 0.387298, 7.092131], [7.949373, 1.667898, 6.379997], [5.799678, 5.434514, 17.304522], [8.052134, 6.626265, 18.520014], [10.278592, 7.920425, 19.233427], [5.848092, 5.34274, 20.208503], [8.0514, 6.623888, 21.105636], [10.285765, 7.90584, 22.020436], [7.763091, 4.559467, 0.497753], [9.992668, 5.836657, 1.391904], [12.213665, 7.130209, 2.322271], [7.768378, 4.544422, 3.270891], [9.990692, 5.838704, 3.964521], [12.312561, 6.969369, 5.165261], [7.957104, 6.793715, 16.071734], [7.960507, 4.218372, 15.338385], [10.161905, 5.528411, 14.386452], [7.955701, 6.797494, 13.487499], [7.953195, 4.227193, 12.581138], [10.176465, 5.52097, 11.667146], [7.95336, 6.80434, 10.749898], [7.953294, 4.23287, 9.838765], [10.175234, 5.528721, 8.944901], [7.953089, 6.805397, 8.018987], [7.944749, 4.246769, 7.091843], [10.177237, 5.527953, 6.379226], [3.542086, 4.130027, 17.294691]]}, "relaxed_by_dft_angstrom": {"symbols": ["Mo", "Mo", "Mo", "Mo", "Mo", "Mo", "Mo", "Mo", "Mo", "Mo", "Mo", "Mo", "Mo", "Mo", "Mo", "Mo", "Mo", "Mo", "Mo", "Mo", "Mo", "Mo", "Mo", "Mo", "Mo", "Mo", "Mo", "Mo", "Mo", "Mo", "Mo", "Mo", "Mo", "Mo", "Mo", "Mo", "Mo", "Mo", "Mo", "Mo", "Mo", "Mo", "Mo", "Mo", "Mo", "Mo", "Mo", "Mo", "Mo", "Mo", "Mo", "Mo", "Mo", "Mo", "Mo", "Mo", "Mo", "Mo", "Mo", "Mo", "Mo", "Mo", "Mo", "Mo", "Mo", "Mo", "Mo", "Mo", "Mo", "Mo", "Mo", "Mo", "Mo", "Mo", "Mo", "Mo", "Mo", "Mo", "Mo", "Mo", "Mo", "Mo", "Mo", "Mo", "Mo", "Mo", "Mo", "Mo", "Mo", "Mo", "Mo", "Mo", "Mo", "Mo", "Mo", "Mo", "Li"], "cell": [[8.912657, 0.0, 0.0], [4.456328, 7.718587, 0.0], [-1.931076, 0.771859, 22.430559]], "positions": [[-0.908564, 1.561891, 17.303538], [1.373977, 2.782352, 18.528069], [3.592652, 4.05789, 19.510358], [-0.864141, 1.486681, 20.1819], [1.339869, 2.756889, 21.136134], [3.595123, 4.053197, 22.06213], [1.071054, 0.70831, 0.511571], [3.304773, 1.984082, 1.400664], [5.527635, 3.278411, 2.348543], [1.079256, 0.690189, 3.27448], [3.296839, 1.98517, 3.972435], [5.628324, 3.110611, 5.165702], [1.286201, 2.931079, 16.060152], [5.740383, 8.068821, 15.335057], [3.500713, 1.628131, 14.382881], [1.252527, 2.918675, 13.456551], [5.726723, 8.084937, 12.576515], [3.499761, 1.648855, 11.659787], [1.269874, 2.938675, 10.741238], [1.27269, 0.366975, 9.83255], [3.493798, 1.661018, 8.944586], [1.26861, 2.938011, 8.00765], [1.261345, 0.381494, 7.081809], [3.498866, 1.662519, 6.380446], [1.30114, 5.433129, 17.300781], [3.590717, 6.62735, 18.546913], [5.819793, 7.92116, 19.254353], [1.348502, 5.350087, 20.212081], [3.592349, 6.657794, 21.140834], [5.820001, 7.91478, 22.025773], [3.296593, 4.567852, 0.505205], [5.5337, 5.844178, 1.40234], [7.756957, 7.137723, 2.331012], [3.305597, 4.550636, 3.280271], [5.531124, 5.851702, 3.973998], [7.85476, 6.97252, 5.162401], [3.505952, 6.768078, 16.078306], [3.504054, 4.218319, 15.073138], [5.744895, 5.519621, 14.382305], [3.503706, 6.819529, 13.461145], [3.500494, 4.22577, 12.535721], [5.73144, 5.515187, 11.65945], [3.500127, 6.801738, 10.742213], [3.499413, 4.226874, 9.818499], [5.724165, 5.525331, 8.944298], [3.500063, 6.803162, 8.007696], [3.488818, 4.240823, 7.089924], [5.723973, 5.517576, 6.381332], [3.548707, 1.540943, 17.31195], [5.801316, 2.785474, 18.510071], [8.046013, 4.068588, 19.246407], [3.596166, 1.465595, 20.211057], [5.846668, 2.755754, 21.132354], [8.051148, 4.050749, 22.025682], [5.527789, 0.704963, 0.507271], [7.762492, 1.984245, 1.39903], [9.983284, 3.282418, 2.33045], [5.535022, 0.689835, 3.281207], [7.76658, 1.984129, 3.971233], [10.084435, 3.111339, 5.165325], [5.731799, 2.927874, 16.041561], [10.186457, 8.068842, 15.331089], [7.961409, 1.643483, 14.41283], [5.753544, 2.919494, 13.45169], [10.188466, 8.085078, 12.576574], [7.957117, 1.652124, 11.655932], [5.730496, 2.93854, 10.740315], [5.727283, 0.367005, 9.833184], [7.951837, 1.662897, 8.942563], [5.729708, 2.939292, 8.00851], [5.716543, 0.380462, 7.086415], [7.948592, 1.662904, 6.379166], [5.792692, 5.431454, 17.306626], [8.041462, 6.640453, 18.52635], [10.270303, 7.920189, 19.248896], [5.83966, 5.347461, 20.211782], [8.048388, 6.632227, 21.117826], [10.282032, 7.914564, 22.025826], [7.758321, 4.567435, 0.506005], [9.9892, 5.844474, 1.399388], [12.209838, 7.137848, 2.330971], [7.764143, 4.550271, 3.280769], [9.98763, 5.84679, 3.970074], [12.312571, 6.97148, 5.165128], [7.965549, 6.778365, 16.067174], [7.963008, 4.217609, 15.324962], [10.17227, 5.517468, 14.381783], [7.960176, 6.791496, 13.474997], [7.957481, 4.220815, 12.57608], [10.181986, 5.514457, 11.659414], [7.957107, 6.798122, 10.745259], [7.956304, 4.227364, 9.833087], [10.177749, 5.524544, 8.94302], [7.954997, 6.800043, 8.010178], [7.946134, 4.241705, 7.086952], [10.180673, 5.520487, 6.379981], [3.544156, 4.133019, 17.29036]]}}, {"cell": "Σ3(111) tilt boundary with one Li", "site": "in place of one Mo, 0.2 Å from site 1, with like sites only 2.45 Å apart, 11 neighbours at 2.39–3.04 Å and the next at 4.03", "energy_from_the_grain_eV": -0.475, "k_mesh": [5, 5, 2], "energy_eV": -472108.249642166, "stress_GPa": [[2.9697, -0.0082, 0.0041], [-0.0082, 2.934, -0.0036], [0.0041, -0.0036, 2.3196]], "total_site_moment_bohr_magnetons": 0.0, "start_made_by": "relaxation in the learned potential PET-OMat", "start_angstrom": {"symbols": ["Mo", "Mo", "Mo", "Mo", "Mo", "Mo", "Mo", "Mo", "Mo", "Mo", "Mo", "Mo", "Mo", "Mo", "Mo", "Mo", "Mo", "Mo", "Mo", "Mo", "Mo", "Mo", "Mo", "Mo", "Mo", "Mo", "Mo", "Mo", "Mo", "Mo", "Mo", "Mo", "Mo", "Mo", "Mo", "Mo", "Mo", "Mo", "Mo", "Mo", "Mo", "Mo", "Mo", "Mo", "Mo", "Mo", "Mo", "Mo", "Mo", "Mo", "Mo", "Mo", "Mo", "Mo", "Mo", "Mo", "Mo", "Mo", "Mo", "Mo", "Mo", "Mo", "Mo", "Mo", "Mo", "Mo", "Mo", "Mo", "Mo", "Mo", "Mo", "Mo", "Mo", "Mo", "Mo", "Mo", "Mo", "Mo", "Mo", "Mo", "Mo", "Mo", "Li", "Mo", "Mo", "Mo", "Mo", "Mo", "Mo", "Mo", "Mo", "Mo", "Mo", "Mo", "Mo", "Mo"], "cell": [[8.912657, 0.0, 0.0], [4.456328, 7.718587, 0.0], [-1.931076, 0.771859, 22.430559]], "positions": [[-0.89837, 1.565761, 17.312266], [1.413551, 2.73012, 18.521629], [3.637099, 4.023142, 19.234683], [-0.812037, 1.4377, 20.177648], [1.407063, 2.730744, 21.112193], [3.643024, 4.01124, 22.024704], [1.119261, 0.664032, 0.512169], [3.34874, 1.94686, 1.398103], [5.574978, 3.24059, 2.325559], [1.124861, 0.652581, 3.265311], [3.355947, 1.957418, 3.958899], [5.638422, 3.106081, 5.191119], [1.247146, 2.981639, 16.083262], [5.70725, 8.121598, 15.351945], [3.472266, 1.700124, 14.425921], [1.248355, 2.978667, 13.494005], [5.700612, 8.131323, 12.592156], [3.473018, 1.699005, 11.68207], [1.246226, 2.993382, 10.744732], [1.244309, 0.4124, 9.842031], [3.47323, 1.709195, 8.945334], [1.247014, 3.00137, 7.996793], [1.238362, 0.421735, 7.11386], [3.472489, 1.683934, 6.378011], [1.329347, 5.425458, 17.310189], [3.641198, 6.588079, 18.521885], [5.868221, 7.880877, 19.239467], [1.416657, 5.296786, 20.186504], [3.637674, 6.594516, 21.111697], [5.867636, 7.873429, 22.019701], [3.350851, 4.523226, 0.498424], [5.578798, 5.805994, 1.397198], [7.844731, 7.074513, 2.357653], [3.342464, 4.525108, 3.307395], [5.572726, 5.803941, 3.95769], [7.862659, 6.965793, 5.192691], [3.474591, 6.839852, 16.083121], [3.479522, 4.261945, 15.354751], [5.700397, 5.558935, 14.425915], [3.475589, 6.836029, 13.4945], [3.471964, 4.272173, 12.590693], [5.700427, 5.556925, 11.681316], [3.466852, 6.837445, 10.74505], [3.467799, 4.272136, 9.833389], [5.697819, 5.556589, 8.943157], [3.463721, 6.830916, 8.004791], [3.432919, 4.296818, 7.03687], [5.706937, 5.562032, 6.378409], [3.557544, 1.566577, 17.309455], [5.869074, 2.729984, 18.522867], [8.093243, 4.02619, 19.238645], [3.643998, 1.43835, 20.185584], [5.868425, 2.730699, 21.113174], [8.098458, 4.006374, 22.018597], [5.574466, 0.670748, 0.501631], [7.808739, 1.947872, 1.401343], [10.02803, 3.278161, 2.347676], [5.574991, 0.642075, 3.308957], [7.790592, 1.956917, 3.962404], [10.09655, 3.06996, 5.169029], [5.703003, 2.981258, 16.085027], [10.164485, 8.121452, 15.35429], [7.928035, 1.70024, 14.426778], [5.70433, 2.97788, 13.496092], [10.157464, 8.130031, 12.591393], [7.928463, 1.698691, 11.683358], [5.701402, 2.984079, 10.754637], [5.70264, 0.403785, 9.840212], [7.924021, 1.707887, 8.948041], [5.701604, 2.983242, 8.014982], [5.698365, 0.401816, 7.072642], [7.929481, 1.689464, 6.380637], [5.785738, 5.425551, 17.309292], [8.097989, 6.588386, 18.516301], [10.318498, 7.881061, 19.23929], [5.871884, 5.296868, 20.186564], [8.094226, 6.591163, 21.115867], [10.33025, 7.874336, 22.019459], [7.798529, 4.523522, 0.500179], [10.035907, 5.802549, 1.36561], [12.217848, 7.078019, 2.353716], [7.818964, 4.534728, 3.31961], [10.043073, 5.803858, 3.806666], [12.337756, 6.969728, 5.179453], [7.932204, 6.840075, 16.080871], [7.936154, 4.261512, 15.354599], [10.156348, 5.55923, 14.422859], [7.933424, 6.836209, 13.492471], [7.929961, 4.271949, 12.59086], [10.15756, 5.557131, 11.675439], [7.936335, 6.838541, 10.745751], [7.936064, 4.271392, 9.836712], [10.153283, 5.565203, 8.876365], [7.938053, 6.834439, 8.011935], [7.952639, 4.290205, 7.051338], [10.1428, 5.587641, 6.175392]]}, "relaxed_by_dft_angstrom": {"symbols": ["Mo", "Mo", "Mo", "Mo", "Mo", "Mo", "Mo", "Mo", "Mo", "Mo", "Mo", "Mo", "Mo", "Mo", "Mo", "Mo", "Mo", "Mo", "Mo", "Mo", "Mo", "Mo", "Mo", "Mo", "Mo", "Mo", "Mo", "Mo", "Mo", "Mo", "Mo", "Mo", "Mo", "Mo", "Mo", "Mo", "Mo", "Mo", "Mo", "Mo", "Mo", "Mo", "Mo", "Mo", "Mo", "Mo", "Mo", "Mo", "Mo", "Mo", "Mo", "Mo", "Mo", "Mo", "Mo", "Mo", "Mo", "Mo", "Mo", "Mo", "Mo", "Mo", "Mo", "Mo", "Mo", "Mo", "Mo", "Mo", "Mo", "Mo", "Mo", "Mo", "Mo", "Mo", "Mo", "Mo", "Mo", "Mo", "Mo", "Mo", "Mo", "Mo", "Li", "Mo", "Mo", "Mo", "Mo", "Mo", "Mo", "Mo", "Mo", "Mo", "Mo", "Mo", "Mo", "Mo"], "cell": [[8.912657, 0.0, 0.0], [4.456328, 7.718587, 0.0], [-1.931076, 0.771859, 22.430559]], "positions": [[-0.899466, 1.567461, 17.306746], [1.410081, 2.73069, 18.524597], [3.63476, 4.025012, 19.24396], [-0.815269, 1.442884, 20.181437], [1.403051, 2.737893, 21.114519], [3.639424, 4.01698, 22.034663], [1.115727, 0.669785, 0.518171], [3.335204, 1.945837, 1.401738], [5.569508, 3.247753, 2.318725], [1.117302, 0.663061, 3.305516], [3.35102, 1.982212, 3.95918], [5.635855, 3.118004, 5.18255], [1.249762, 2.975522, 16.085358], [5.710091, 8.117585, 15.350128], [3.473541, 1.696727, 14.422276], [1.250985, 2.975, 13.494494], [5.701613, 8.128565, 12.590737], [3.476118, 1.693656, 11.679795], [1.247793, 2.989357, 10.746183], [1.246984, 0.406954, 9.839954], [3.473175, 1.70233, 8.943731], [1.253849, 2.991746, 7.985301], [1.243717, 0.409781, 7.112851], [3.480531, 1.654608, 6.369628], [1.329603, 5.426111, 17.305573], [3.639227, 6.593617, 18.523935], [5.865372, 7.883885, 19.250444], [1.415219, 5.299717, 20.182466], [3.633284, 6.598285, 21.11212], [5.862303, 7.879124, 22.014386], [3.343709, 4.534568, 0.494181], [5.575353, 5.827013, 1.400687], [7.842161, 7.086062, 2.371355], [3.333459, 4.540669, 3.293629], [5.562079, 5.807708, 3.958142], [7.88666, 6.954395, 5.20735], [3.478439, 6.835777, 16.08411], [3.481194, 4.258466, 15.354189], [5.702007, 5.555574, 14.421837], [3.47918, 6.833026, 13.495061], [3.475615, 4.268204, 12.590862], [5.703461, 5.552806, 11.678517], [3.468852, 6.835091, 10.746838], [3.468939, 4.264966, 9.836742], [5.701169, 5.553724, 8.942263], [3.468603, 6.818603, 7.999445], [3.453227, 4.276899, 7.030868], [5.721493, 5.558316, 6.373524], [3.558175, 1.566335, 17.308729], [5.866795, 2.732026, 18.524814], [8.089138, 4.028167, 19.246631], [3.641506, 1.442307, 20.183344], [5.865784, 2.736422, 21.116159], [8.096113, 4.013182, 22.016055], [5.567923, 0.673251, 0.492821], [7.811096, 1.948891, 1.402739], [10.020756, 3.288387, 2.349557], [5.563831, 0.658112, 3.319961], [7.783972, 1.976368, 3.959504], [10.097984, 3.101836, 5.17707], [5.706517, 2.975938, 16.084064], [10.166802, 8.117514, 15.350948], [7.931202, 1.696468, 14.424095], [5.705903, 2.975882, 13.494893], [10.159334, 8.130041, 12.592297], [7.930433, 1.693892, 11.681941], [5.702918, 2.98135, 10.746982], [5.707019, 0.396268, 9.841924], [7.931307, 1.701063, 8.947902], [5.706009, 2.97142, 8.020331], [5.706997, 0.398552, 7.082771], [7.937058, 1.669323, 6.372322], [5.786473, 5.42554, 17.30889], [8.095354, 6.590937, 18.513763], [10.315765, 7.885333, 19.248096], [5.868351, 5.300181, 20.183795], [8.091945, 6.594148, 21.112718], [10.328387, 7.87849, 22.014993], [7.796014, 4.536615, 0.493637], [10.025903, 5.818529, 1.343446], [12.208999, 7.091898, 2.359645], [7.807128, 4.549818, 3.31333], [10.042751, 5.802099, 3.787648], [12.31882, 6.960245, 5.190387], [7.93477, 6.835427, 16.076031], [7.938941, 4.25738, 15.353083], [10.159423, 5.554956, 14.421008], [7.934358, 6.833293, 13.492195], [7.929264, 4.267656, 12.591412], [10.15987, 5.553515, 11.676545], [7.93818, 6.835699, 10.748059], [7.94223, 4.263365, 9.839031], [10.159108, 5.555049, 8.893613], [7.946176, 6.822189, 8.011424], [7.950154, 4.271378, 7.053232], [10.148301, 5.578445, 6.166311]]}}, {"cell": "Σ3(111) tilt boundary with one Li", "site": "in place of one Mo, 0.1 Å from site 2, 13 neighbours at 2.67–3.24 Å and the next at 3.73", "energy_from_the_grain_eV": -0.193, "k_mesh": [5, 5, 2], "energy_eV": -472107.99356793053, "stress_GPa": [[2.2589, 0.008, 0.1388], [0.008, 2.2333, -0.0961], [0.1388, -0.0961, 1.1143]], "total_site_moment_bohr_magnetons": 0.0, "start_made_by": "relaxation in the learned potential PET-OMat", "start_angstrom": {"symbols": ["Mo", "Mo", "Mo", "Mo", "Mo", "Mo", "Mo", "Mo", "Mo", "Mo", "Mo", "Mo", "Mo", "Mo", "Mo", "Mo", "Mo", "Mo", "Mo", "Mo", "Mo", "Mo", "Mo", "Mo", "Mo", "Mo", "Mo", "Mo", "Mo", "Mo", "Mo", "Mo", "Mo", "Mo", "Mo", "Mo", "Mo", "Mo", "Mo", "Mo", "Mo", "Mo", "Mo", "Mo", "Mo", "Mo", "Mo", "Mo", "Mo", "Mo", "Mo", "Mo", "Mo", "Mo", "Mo", "Mo", "Mo", "Mo", "Mo", "Mo", "Mo", "Mo", "Mo", "Mo", "Mo", "Mo", "Mo", "Mo", "Mo", "Mo", "Mo", "Mo", "Mo", "Mo", "Mo", "Mo", "Mo", "Mo", "Mo", "Mo", "Mo", "Li", "Mo", "Mo", "Mo", "Mo", "Mo", "Mo", "Mo", "Mo", "Mo", "Mo", "Mo", "Mo", "Mo", "Mo"], "cell": [[8.912657, 0.0, 0.0], [4.456328, 7.718587, 0.0], [-1.931076, 0.771859, 22.430559]], "positions": [[-0.897553, 1.566914, 17.307671], [1.412458, 2.73181, 18.515513], [3.635776, 4.025812, 19.227589], [-0.817727, 1.439071, 20.170368], [1.408265, 2.735805, 21.099807], [3.636356, 4.013134, 22.010658], [1.112581, 0.668048, 0.470809], [3.349724, 1.951441, 1.38587], [5.552215, 3.23426, 2.311324], [1.108643, 0.650155, 3.243718], [3.346476, 1.953249, 3.963502], [5.630268, 3.109702, 5.136604], [1.247258, 2.979441, 16.082075], [5.70819, 8.118787, 15.357718], [3.472369, 1.697314, 14.431403], [1.249034, 2.974083, 13.500739], [5.702074, 8.126924, 12.60152], [3.473816, 1.693945, 11.690188], [1.246547, 2.978951, 10.762081], [1.245862, 0.404563, 9.850684], [3.472129, 1.698185, 8.955336], [1.247317, 2.976475, 8.021679], [1.23936, 0.417735, 7.096896], [3.475909, 1.690286, 6.383435], [1.329824, 5.424344, 17.307634], [3.647685, 6.587254, 18.514877], [5.863869, 7.885477, 19.227526], [1.414432, 5.305338, 20.17055], [3.631703, 6.597869, 21.094158], [5.869046, 7.880662, 22.010959], [3.345063, 4.534351, 0.470651], [5.599387, 5.796781, 1.386385], [7.799717, 7.125362, 2.314255], [3.350771, 4.533181, 3.243686], [5.561859, 5.822021, 3.960967], [7.86534, 6.976214, 5.129702], [3.473992, 6.839547, 16.082367], [3.480038, 4.259936, 15.357497], [5.701047, 5.556529, 14.432356], [3.477237, 6.83365, 13.500579], [3.474145, 4.268145, 12.60166], [5.701954, 5.553393, 11.690881], [3.474712, 6.838645, 10.762788], [3.474846, 4.265736, 9.851118], [5.700119, 5.558372, 8.953074], [3.473982, 6.83881, 8.016689], [3.467975, 4.270633, 7.098706], [5.697169, 5.5555, 6.37896], [3.557599, 1.566688, 17.307698], [5.868615, 2.739881, 18.5145], [8.092639, 4.025591, 19.22817], [3.646809, 1.438956, 20.170088], [5.864479, 2.732048, 21.092533], [8.101836, 4.013288, 22.010571], [5.577479, 0.668262, 0.47118], [7.804678, 1.981108, 1.385515], [10.049944, 3.233249, 2.308391], [5.595667, 0.64975, 3.247487], [7.804726, 1.944809, 3.943083], [10.106499, 3.105055, 5.138002], [5.703375, 2.97826, 16.080383], [10.164962, 8.118926, 15.357133], [7.929556, 1.697369, 14.431251], [5.705587, 2.974111, 13.500449], [10.158299, 8.127225, 12.600913], [7.930245, 1.693919, 11.689522], [5.703776, 2.978727, 10.761872], [5.704476, 0.404136, 9.850649], [7.92856, 1.701179, 8.948067], [5.704864, 2.976337, 8.022751], [5.700701, 0.415228, 7.09652], [7.928795, 1.702629, 6.358701], [5.787441, 5.424129, 17.306368], [8.089125, 6.587163, 18.514614], [10.320355, 7.885248, 19.213953], [5.870871, 5.300552, 20.19361], [8.096552, 6.597658, 21.092864], [10.324959, 7.876023, 22.017687], [7.800963, 4.53248, 0.45702], [10.00931, 5.797024, 1.385838], [12.255345, 7.105115, 2.296626], [7.80202, 4.524603, 3.392477], [10.040424, 5.818392, 3.949147], [12.325386, 6.976106, 5.137656], [7.933269, 6.839749, 16.081163], [7.936494, 4.259823, 15.358042], [10.157287, 5.555882, 14.431274], [7.933707, 6.833497, 13.500697], [7.929979, 4.268085, 12.601327], [10.158437, 5.553278, 11.690219], [7.931728, 6.837553, 10.761632], [7.931945, 4.2643, 9.852513], [10.156037, 5.557803, 8.94948], [7.932559, 6.832357, 8.020509], [7.926426, 4.27535, 7.089769], [10.159194, 5.554456, 6.365777]]}, "relaxed_by_dft_angstrom": {"symbols": ["Mo", "Mo", "Mo", "Mo", "Mo", "Mo", "Mo", "Mo", "Mo", "Mo", "Mo", "Mo", "Mo", "Mo", "Mo", "Mo", "Mo", "Mo", "Mo", "Mo", "Mo", "Mo", "Mo", "Mo", "Mo", "Mo", "Mo", "Mo", "Mo", "Mo", "Mo", "Mo", "Mo", "Mo", "Mo", "Mo", "Mo", "Mo", "Mo", "Mo", "Mo", "Mo", "Mo", "Mo", "Mo", "Mo", "Mo", "Mo", "Mo", "Mo", "Mo", "Mo", "Mo", "Mo", "Mo", "Mo", "Mo", "Mo", "Mo", "Mo", "Mo", "Mo", "Mo", "Mo", "Mo", "Mo", "Mo", "Mo", "Mo", "Mo", "Mo", "Mo", "Mo", "Mo", "Mo", "Mo", "Mo", "Mo", "Mo", "Mo", "Mo", "Li", "Mo", "Mo", "Mo", "Mo", "Mo", "Mo", "Mo", "Mo", "Mo", "Mo", "Mo", "Mo", "Mo", "Mo"], "cell": [[8.912657, 0.0, 0.0], [4.456328, 7.718587, 0.0], [-1.931076, 0.771859, 22.430559]], "positions": [[-0.896141, 1.56913, 17.305097], [1.410567, 2.736427, 18.514122], [3.632441, 4.025704, 19.230175], [-0.820603, 1.442546, 20.161261], [1.409595, 2.739427, 21.0994], [3.635119, 4.014114, 21.997307], [1.115135, 0.670037, 0.470893], [3.349241, 1.953353, 1.369638], [5.560195, 3.238832, 2.315002], [1.121646, 0.663649, 3.210416], [3.353048, 1.964633, 3.994755], [5.638083, 3.111787, 5.103838], [1.250269, 2.973171, 16.081191], [5.709531, 8.112762, 15.35819], [3.471926, 1.693621, 14.428535], [1.249062, 2.972586, 13.503785], [5.701202, 8.123335, 12.605811], [3.473142, 1.6902, 11.69413], [1.245383, 2.977645, 10.770942], [1.241903, 0.401754, 9.853226], [3.468105, 1.69876, 8.972983], [1.245841, 2.973701, 8.024163], [1.2403, 0.409753, 7.108469], [3.471121, 1.6808, 6.416935], [1.329679, 5.425126, 17.304504], [3.652517, 6.590522, 18.511347], [5.864796, 7.89379, 19.232827], [1.414122, 5.314962, 20.16095], [3.63161, 6.600213, 21.089461], [5.871441, 7.888732, 21.996374], [3.347517, 4.538962, 0.471711], [5.607018, 5.798646, 1.376898], [7.803164, 7.121658, 2.321318], [3.352307, 4.526425, 3.201717], [5.536657, 5.837518, 3.967299], [7.868113, 6.974124, 5.115082], [3.469721, 6.836501, 16.081048], [3.483241, 4.256157, 15.359396], [5.702172, 5.551852, 14.436204], [3.478102, 6.830261, 13.499427], [3.474685, 4.26457, 12.60529], [5.702407, 5.549792, 11.693446], [3.473184, 6.835536, 10.771298], [3.473075, 4.264691, 9.852883], [5.695726, 5.557264, 8.957189], [3.472271, 6.82935, 8.004581], [3.468725, 4.268049, 7.096631], [5.705019, 5.552767, 6.387779], [3.555469, 1.569137, 17.301937], [5.868748, 2.753256, 18.513706], [8.094789, 4.027166, 19.231574], [3.649379, 1.442374, 20.1589], [5.866091, 2.734143, 21.09134], [8.10509, 4.015495, 21.99758], [5.578698, 0.670483, 0.470606], [7.807248, 1.997354, 1.38908], [10.052007, 3.235668, 2.312862], [5.585477, 0.660929, 3.210916], [7.809484, 1.921685, 3.965936], [10.096794, 3.109318, 5.109816], [5.703035, 2.964974, 16.078846], [10.166028, 8.115154, 15.34963], [7.93165, 1.694314, 14.431086], [5.706404, 2.973342, 13.501995], [10.158825, 8.124067, 12.605382], [7.930101, 1.692034, 11.69399], [5.700956, 2.97725, 10.769365], [5.703312, 0.40251, 9.851088], [7.927585, 1.695281, 8.960754], [5.699985, 2.975308, 8.02278], [5.693413, 0.411329, 7.115639], [7.925274, 1.701737, 6.389528], [5.787543, 5.423991, 17.322066], [8.080321, 6.588185, 18.509506], [10.319181, 7.88913, 19.202539], [5.870126, 5.305915, 20.192102], [8.099669, 6.599712, 21.09011], [10.324741, 7.883, 22.011208], [7.800972, 4.53642, 0.460289], [10.001309, 5.794552, 1.382621], [12.257899, 7.113745, 2.297291], [7.807172, 4.529984, 3.380973], [10.076546, 5.834156, 3.966322], [12.317675, 6.977841, 5.121658], [7.940691, 6.83864, 16.076789], [7.936238, 4.255351, 15.364265], [10.157961, 5.549384, 14.429857], [7.93326, 6.828444, 13.501364], [7.928444, 4.264578, 12.604679], [10.156702, 5.549282, 11.692947], [7.929876, 6.836109, 10.770082], [7.929059, 4.261317, 9.85087], [10.156623, 5.555265, 8.957539], [7.928707, 6.829486, 8.029235], [7.924372, 4.262994, 7.09865], [10.142928, 5.550215, 6.388684]]}}, {"cell": "clean Σ5(310) tilt boundary", "k_mesh": [4, 3, 2], "energy_eV": -536478.7036538422, "stress_GPa": [[3.341, 0.0, -0.0], [0.0, 1.9473, -0.0], [-0.0, -0.0, 0.4191]], "total_site_moment_bohr_magnetons": 0.0, "start_made_by": "relaxation in the learned potential PET-OMat", "start_angstrom": {"symbols": ["Mo", "Mo", "Mo", "Mo", "Mo", "Mo", "Mo", "Mo", "Mo", "Mo", "Mo", "Mo", "Mo", "Mo", "Mo", "Mo", "Mo", "Mo", "Mo", "Mo", "Mo", "Mo", "Mo", "Mo", "Mo", "Mo", "Mo", "Mo", "Mo", "Mo", "Mo", "Mo", "Mo", "Mo", "Mo", "Mo", "Mo", "Mo", "Mo", "Mo", "Mo", "Mo", "Mo", "Mo", "Mo", "Mo", "Mo", "Mo", "Mo", "Mo", "Mo", "Mo", "Mo", "Mo", "Mo", "Mo", "Mo", "Mo", "Mo", "Mo", "Mo", "Mo", "Mo", "Mo", "Mo", "Mo", "Mo", "Mo", "Mo", "Mo", "Mo", "Mo", "Mo", "Mo", "Mo", "Mo", "Mo", "Mo", "Mo", "Mo", "Mo", "Mo", "Mo", "Mo", "Mo", "Mo", "Mo", "Mo", "Mo", "Mo", "Mo", "Mo", "Mo", "Mo", "Mo", "Mo", "Mo", "Mo", "Mo", "Mo", "Mo", "Mo", "Mo", "Mo", "Mo", "Mo", "Mo", "Mo"], "cell": [[9.4533, 0.0, 0.0], [0.0, 9.964653, 0.0], [0.0, 0.0, 18.447028]], "positions": [[1.595761, 3.231498, 14.533209], [3.253524, 1.236072, 15.439747], [3.229547, 4.246029, 16.446156], [1.664673, 2.236497, 17.459469], [0.089123, 0.262707, 18.42249], [3.229547, 3.235501, 0.988775], [1.677974, 1.263132, 1.995184], [1.595761, 4.250032, 2.901722], [3.5426, 2.213315, 4.105708], [1.96705, 0.285889, 13.329222], [2.338338, 3.231498, 12.125236], [0.680576, 1.236072, 11.218698], [3.855652, 4.246029, 10.212289], [2.269427, 2.236497, 9.198976], [0.693877, 0.262707, 8.235955], [3.855652, 3.235501, 7.222642], [2.256126, 1.263132, 6.216233], [2.338338, 4.250032, 5.309695], [3.171311, 8.213825, 14.533209], [4.829074, 6.218399, 15.439747], [4.805097, 9.228356, 16.446156], [3.240223, 7.218823, 17.459469], [1.664673, 5.245033, 18.42249], [4.805097, 8.217828, 0.988775], [3.253524, 6.245458, 1.995184], [3.171311, 9.232358, 2.901722], [5.11815, 7.195641, 4.105708], [3.5426, 5.268216, 13.329222], [3.913888, 8.213825, 12.125236], [2.256126, 6.218399, 11.218698], [5.431202, 9.228356, 10.212289], [3.844977, 7.218823, 9.198976], [2.269427, 5.245033, 8.235955], [5.431202, 8.217828, 7.222642], [3.831676, 6.245458, 6.216233], [3.913888, 9.232358, 5.309695], [4.746861, 3.231498, 14.533209], [6.404624, 1.236072, 15.439747], [6.380647, 4.246029, 16.446156], [4.815773, 2.236497, 17.459469], [3.240223, 0.262707, 18.42249], [6.380647, 3.235501, 0.988775], [4.829074, 1.263132, 1.995184], [4.746861, 4.250032, 2.901722], [6.6937, 2.213315, 4.105708], [5.11815, 0.285889, 13.329222], [5.489438, 3.231498, 12.125236], [3.831676, 1.236072, 11.218698], [7.006752, 4.246029, 10.212289], [5.420527, 2.236497, 9.198976], [3.844977, 0.262707, 8.235955], [7.006752, 3.235501, 7.222642], [5.407226, 1.263132, 6.216233], [5.489438, 4.250032, 5.309695], [6.322411, 8.213825, 14.533209], [7.980174, 6.218399, 15.439747], [7.956197, 9.228356, 16.446156], [6.391323, 7.218823, 17.459469], [4.815773, 5.245033, 18.42249], [7.956197, 8.217828, 0.988775], [6.404624, 6.245458, 1.995184], [6.322411, 9.232358, 2.901722], [8.26925, 7.195641, 4.105708], [6.6937, 5.268216, 13.329222], [7.064988, 8.213825, 12.125236], [5.407226, 6.218399, 11.218698], [8.582302, 9.228356, 10.212289], [6.996077, 7.218823, 9.198976], [5.420527, 5.245033, 8.235955], [8.582302, 8.217828, 7.222642], [6.982776, 6.245458, 6.216233], [7.064988, 9.232358, 5.309695], [7.897961, 3.231498, 14.533209], [0.102424, 1.236072, 15.439747], [0.078447, 4.246029, 16.446156], [7.966873, 2.236497, 17.459469], [6.391323, 0.262707, 18.42249], [0.078447, 3.235501, 0.988775], [7.980174, 1.263132, 1.995184], [7.897961, 4.250032, 2.901722], [0.3915, 2.213315, 4.105708], [8.26925, 0.285889, 13.329222], [8.640538, 3.231498, 12.125236], [6.982776, 1.236072, 11.218698], [0.704552, 4.246029, 10.212289], [8.571627, 2.236497, 9.198976], [6.996077, 0.262707, 8.235955], [0.704552, 3.235501, 7.222642], [8.558326, 1.263132, 6.216233], [8.640538, 4.250032, 5.309695], [0.020211, 8.213825, 14.533209], [1.677974, 6.218399, 15.439747], [1.653997, 9.228356, 16.446156], [0.089123, 7.218823, 17.459469], [7.966873, 5.245033, 18.42249], [1.653997, 8.217828, 0.988775], [0.102424, 6.245458, 1.995184], [0.020211, 9.232358, 2.901722], [1.96705, 7.195641, 4.105708], [0.3915, 5.268216, 13.329222], [0.762788, 8.213825, 12.125236], [8.558326, 6.218399, 11.218698], [2.280102, 9.228356, 10.212289], [0.693877, 7.218823, 9.198976], [8.571627, 5.245033, 8.235955], [2.280102, 8.217828, 7.222642], [0.680576, 6.245458, 6.216233], [0.762788, 9.232358, 5.309695]]}, "relaxed_by_dft_angstrom": {"symbols": ["Mo", "Mo", "Mo", "Mo", "Mo", "Mo", "Mo", "Mo", "Mo", "Mo", "Mo", "Mo", "Mo", "Mo", "Mo", "Mo", "Mo", "Mo", "Mo", "Mo", "Mo", "Mo", "Mo", "Mo", "Mo", "Mo", "Mo", "Mo", "Mo", "Mo", "Mo", "Mo", "Mo", "Mo", "Mo", "Mo", "Mo", "Mo", "Mo", "Mo", "Mo", "Mo", "Mo", "Mo", "Mo", "Mo", "Mo", "Mo", "Mo", "Mo", "Mo", "Mo", "Mo", "Mo", "Mo", "Mo", "Mo", "Mo", "Mo", "Mo", "Mo", "Mo", "Mo", "Mo", "Mo", "Mo", "Mo", "Mo", "Mo", "Mo", "Mo", "Mo", "Mo", "Mo", "Mo", "Mo", "Mo", "Mo", "Mo", "Mo", "Mo", "Mo", "Mo", "Mo", "Mo", "Mo", "Mo", "Mo", "Mo", "Mo", "Mo", "Mo", "Mo", "Mo", "Mo", "Mo", "Mo", "Mo", "Mo", "Mo", "Mo", "Mo", "Mo", "Mo", "Mo", "Mo", "Mo", "Mo"], "cell": [[9.4533, 0.0, 0.0], [0.0, 9.964653, 0.0], [0.0, 0.0, 18.447028]], "positions": [[1.545399, 3.231397, 14.525687], [3.215386, 1.236383, 15.444027], [3.210681, 4.246553, 16.451432], [1.638104, 2.239576, 17.453276], [0.062554, 0.259628, 18.428683], [3.210681, 3.234977, 0.983498], [1.639836, 1.262821, 1.990903], [1.545399, 4.250133, 2.909244], [3.5426, 2.216938, 4.105708], [1.96705, 0.282266, 13.329222], [2.388701, 3.231397, 12.132758], [0.718713, 1.236383, 11.214417], [3.874518, 4.246553, 10.207012], [2.295996, 2.239576, 9.205169], [0.720446, 0.259628, 8.229762], [3.874518, 3.234977, 7.227918], [2.294263, 1.262821, 6.220513], [2.388701, 4.250133, 5.302173], [3.120949, 8.213724, 14.525687], [4.790936, 6.218709, 15.444027], [4.786231, 9.22888, 16.451432], [3.213654, 7.221902, 17.453276], [1.638104, 5.241955, 18.428683], [4.786231, 8.217304, 0.983498], [3.215386, 6.245147, 1.990903], [3.120949, 9.23246, 2.909244], [5.11815, 7.199264, 4.105708], [3.5426, 5.264593, 13.329222], [3.964251, 8.213724, 12.132758], [2.294263, 6.218709, 11.214417], [5.450068, 9.22888, 10.207012], [3.871546, 7.221902, 9.205169], [2.295996, 5.241955, 8.229762], [5.450068, 8.217304, 7.227918], [3.869813, 6.245147, 6.220513], [3.964251, 9.23246, 5.302173], [4.696499, 3.231397, 14.525687], [6.366486, 1.236383, 15.444027], [6.361781, 4.246553, 16.451432], [4.789204, 2.239576, 17.453276], [3.213654, 0.259628, 18.428683], [6.361781, 3.234977, 0.983498], [4.790936, 1.262821, 1.990903], [4.696499, 4.250133, 2.909244], [6.6937, 2.216938, 4.105708], [5.11815, 0.282266, 13.329222], [5.539801, 3.231397, 12.132758], [3.869813, 1.236383, 11.214417], [7.025618, 4.246553, 10.207012], [5.447096, 2.239576, 9.205169], [3.871546, 0.259628, 8.229762], [7.025618, 3.234977, 7.227918], [5.445363, 1.262821, 6.220513], [5.539801, 4.250133, 5.302173], [6.272049, 8.213724, 14.525687], [7.942036, 6.218709, 15.444027], [7.937331, 9.22888, 16.451432], [6.364754, 7.221902, 17.453276], [4.789204, 5.241955, 18.428683], [7.937331, 8.217304, 0.983498], [6.366486, 6.245147, 1.990903], [6.272049, 9.23246, 2.909244], [8.26925, 7.199264, 4.105708], [6.6937, 5.264593, 13.329222], [7.115351, 8.213724, 12.132758], [5.445363, 6.218709, 11.214417], [8.601168, 9.22888, 10.207012], [7.022646, 7.221902, 9.205169], [5.447096, 5.241955, 8.229762], [8.601168, 8.217304, 7.227918], [7.020913, 6.245147, 6.220513], [7.115351, 9.23246, 5.302173], [7.847599, 3.231397, 14.525687], [0.064286, 1.236383, 15.444027], [0.059581, 4.246553, 16.451432], [7.940304, 2.239576, 17.453276], [6.364754, 0.259628, 18.428683], [0.059581, 3.234977, 0.983498], [7.942036, 1.262821, 1.990903], [7.847599, 4.250133, 2.909244], [0.3915, 2.216938, 4.105708], [8.26925, 0.282266, 13.329222], [8.690901, 3.231397, 12.132758], [7.020913, 1.236383, 11.214417], [0.723418, 4.246553, 10.207012], [8.598196, 2.239576, 9.205169], [7.022646, 0.259628, 8.229762], [0.723418, 3.234977, 7.227918], [8.596463, 1.262821, 6.220513], [8.690901, 4.250133, 5.302173], [-0.030151, 8.213724, 14.525687], [1.639836, 6.218709, 15.444027], [1.635131, 9.22888, 16.451432], [0.062554, 7.221902, 17.453276], [7.940304, 5.241955, 18.428683], [1.635131, 8.217304, 0.983498], [0.064286, 6.245147, 1.990903], [-0.030151, 9.23246, 2.909244], [1.96705, 7.199264, 4.105708], [0.3915, 5.264593, 13.329222], [0.813151, 8.213724, 12.132758], [8.596463, 6.218709, 11.214417], [2.298968, 9.22888, 10.207012], [0.720446, 7.221902, 9.205169], [8.598196, 5.241955, 8.229762], [2.298968, 8.217304, 7.227918], [0.718713, 6.245147, 6.220513], [0.813151, 9.23246, 5.302173]]}}, {"cell": "Σ5(310) tilt boundary with one Li", "site": "in place of one Mo, 0.1 Å from site 2, with like sites only 2.54 Å apart, 13 neighbours at 2.55–3.38 Å and the next at 4.01", "energy_from_the_grain_eV": -0.337, "k_mesh": [4, 3, 2], "energy_eV": -531715.3399167093, "stress_GPa": [[3.7002, -0.0122, 0.0965], [-0.0122, 2.3683, -0.0821], [0.0965, -0.0821, 1.0521]], "total_site_moment_bohr_magnetons": 0.0, "start_made_by": "relaxation in the learned potential PET-OMat", "start_angstrom": {"symbols": ["Mo", "Mo", "Mo", "Mo", "Mo", "Mo", "Mo", "Mo", "Mo", "Mo", "Mo", "Mo", "Mo", "Mo", "Mo", "Mo", "Mo", "Mo", "Mo", "Mo", "Mo", "Mo", "Mo", "Mo", "Mo", "Mo", "Mo", "Mo", "Mo", "Mo", "Mo", "Mo", "Mo", "Mo", "Mo", "Mo", "Mo", "Mo", "Mo", "Mo", "Mo", "Mo", "Mo", "Mo", "Mo", "Mo", "Mo", "Mo", "Mo", "Mo", "Mo", "Mo", "Mo", "Mo", "Mo", "Mo", "Mo", "Mo", "Mo", "Mo", "Mo", "Li", "Mo", "Mo", "Mo", "Mo", "Mo", "Mo", "Mo", "Mo", "Mo", "Mo", "Mo", "Mo", "Mo", "Mo", "Mo", "Mo", "Mo", "Mo", "Mo", "Mo", "Mo", "Mo", "Mo", "Mo", "Mo", "Mo", "Mo", "Mo", "Mo", "Mo", "Mo", "Mo", "Mo", "Mo", "Mo", "Mo", "Mo", "Mo", "Mo", "Mo", "Mo", "Mo", "Mo", "Mo", "Mo", "Mo"], "cell": [[9.4533, 0.0, 0.0], [0.0, 9.964653, 0.0], [0.0, 0.0, 18.447028]], "positions": [[1.548086, 3.228366, 14.535149], [3.219854, 1.237104, 15.455494], [3.215561, 4.246756, 16.468042], [1.645684, 2.23701, 17.468706], [0.066286, 0.261817, 18.43953], [3.222286, 3.220933, 1.002775], [1.647343, 1.258474, 2.008037], [1.550976, 4.254488, 2.913357], [3.54917, 2.212053, 4.110275], [1.967775, 0.283292, 13.338142], [2.385319, 3.235483, 12.139337], [0.716065, 1.239222, 11.217311], [3.871423, 4.25253, 10.212859], [2.291254, 2.242945, 9.210017], [0.712609, 0.26107, 8.226963], [3.869818, 3.241913, 7.233195], [2.286636, 1.268004, 6.225886], [2.385613, 4.25041, 5.307238], [3.126634, 8.215584, 14.538936], [4.796238, 6.218086, 15.458982], [4.792437, 9.229706, 16.461376], [3.219111, 7.221639, 17.467286], [1.640281, 5.250405, 18.436437], [4.796625, 8.207326, 0.985651], [3.225915, 6.243631, 1.99856], [3.143191, 9.227684, 2.900388], [5.118459, 7.190832, 4.139045], [3.542904, 5.266797, 13.342541], [3.963186, 8.219276, 12.13985], [2.291139, 6.22502, 11.218555], [5.44695, 9.234153, 10.209497], [3.869822, 7.227968, 9.204356], [2.291535, 5.246574, 8.23521], [5.447303, 8.23291, 7.220064], [3.870787, 6.255689, 6.209084], [3.958964, 9.230522, 5.299448], [4.69921, 3.232845, 14.53392], [6.369107, 1.231099, 15.47427], [6.365815, 4.244533, 16.464868], [4.79599, 2.235988, 17.46611], [3.225612, 0.259029, 18.441856], [6.365164, 3.233399, 1.001269], [4.807336, 1.2649, 2.008972], [4.694949, 4.265432, 2.921713], [6.695907, 2.251877, 4.094992], [5.120773, 0.287712, 13.337464], [5.537152, 3.236924, 12.137669], [3.867137, 1.240883, 11.219604], [7.023596, 4.252793, 10.210661], [5.443479, 2.244085, 9.208235], [3.867909, 0.264407, 8.23251], [7.022975, 3.236691, 7.233438], [5.441444, 1.268481, 6.216927], [5.53356, 4.253841, 5.310049], [6.274227, 8.216485, 14.532844], [7.943015, 6.218582, 15.458896], [7.941167, 9.233173, 16.456397], [6.370232, 7.223143, 17.468651], [4.795799, 5.233442, 18.4433], [7.963618, 8.212249, 0.972044], [6.375614, 6.275653, 2.017121], [6.31011, 9.222748, 2.854943], [8.26417, 7.211586, 4.113817], [6.695867, 5.266065, 13.336948], [7.114024, 8.218296, 12.135999], [5.442985, 6.225125, 11.219979], [8.597676, 9.229004, 10.200155], [7.01959, 7.228948, 9.201263], [5.443901, 5.251337, 8.231572], [8.57159, 8.234358, 7.191085], [7.011723, 6.244437, 6.215469], [7.094374, 9.250933, 5.275311], [7.848496, 3.231547, 14.532931], [0.065937, 1.236493, 15.45374], [0.063459, 4.24779, 16.465485], [7.946839, 2.238981, 17.465515], [6.369873, 0.240759, 18.491468], [0.067613, 3.229846, 0.996668], [7.959006, 1.275258, 2.009819], [7.853685, 4.258462, 2.914136], [0.397273, 2.217693, 4.114945], [8.270882, 0.28253, 13.334386], [8.687261, 3.232345, 12.137731], [7.018719, 1.240517, 11.216945], [0.720374, 4.250443, 10.209939], [8.593666, 2.242816, 9.204351], [7.017775, 0.261318, 8.221142], [0.717188, 3.236366, 7.22984], [8.576669, 1.256566, 6.207613], [8.688663, 4.2549, 5.30637], [-0.027512, 8.213732, 14.538342], [1.644224, 6.217288, 15.441417], [1.641529, 9.229796, 16.466838], [0.066155, 7.225122, 17.470892], [7.938247, 5.234199, 18.44261], [1.651607, 8.219779, 0.995312], [0.070708, 6.244885, 1.997281], [-0.027981, 9.228868, 2.897617], [1.962017, 7.195325, 4.111022], [0.393437, 5.263489, 13.339177], [0.810566, 8.217041, 12.139058], [8.593819, 6.22358, 11.219236], [2.294553, 9.232231, 10.212108], [0.716373, 7.225871, 9.209486], [8.593833, 5.254902, 8.230117], [2.286356, 8.221887, 7.229878], [0.715383, 6.251216, 6.224004], [0.817049, 9.238815, 5.296807]]}, "relaxed_by_dft_angstrom": {"symbols": ["Mo", "Mo", "Mo", "Mo", "Mo", "Mo", "Mo", "Mo", "Mo", "Mo", "Mo", "Mo", "Mo", "Mo", "Mo", "Mo", "Mo", "Mo", "Mo", "Mo", "Mo", "Mo", "Mo", "Mo", "Mo", "Mo", "Mo", "Mo", "Mo", "Mo", "Mo", "Mo", "Mo", "Mo", "Mo", "Mo", "Mo", "Mo", "Mo", "Mo", "Mo", "Mo", "Mo", "Mo", "Mo", "Mo", "Mo", "Mo", "Mo", "Mo", "Mo", "Mo", "Mo", "Mo", "Mo", "Mo", "Mo", "Mo", "Mo", "Mo", "Mo", "Li", "Mo", "Mo", "Mo", "Mo", "Mo", "Mo", "Mo", "Mo", "Mo", "Mo", "Mo", "Mo", "Mo", "Mo", "Mo", "Mo", "Mo", "Mo", "Mo", "Mo", "Mo", "Mo", "Mo", "Mo", "Mo", "Mo", "Mo", "Mo", "Mo", "Mo", "Mo", "Mo", "Mo", "Mo", "Mo", "Mo", "Mo", "Mo", "Mo", "Mo", "Mo", "Mo", "Mo", "Mo", "Mo", "Mo"], "cell": [[9.4533, 0.0, 0.0], [0.0, 9.964653, 0.0], [0.0, 0.0, 18.447028]], "positions": [[1.546246, 3.229219, 14.536804], [3.219538, 1.239863, 15.458219], [3.210029, 4.247808, 16.467279], [1.640258, 2.23699, 17.472203], [0.064869, 0.261471, 18.439019], [3.21678, 3.223941, 1.0042], [1.646895, 1.251908, 2.013529], [1.543241, 4.254986, 2.917196], [3.547347, 2.216944, 4.110195], [1.965947, 0.284124, 13.336781], [2.385573, 3.23688, 12.140959], [0.715614, 1.238789, 11.216454], [3.873533, 4.251871, 10.212163], [2.29495, 2.241231, 9.211136], [0.716133, 0.260336, 8.225856], [3.876292, 3.240921, 7.229902], [2.287418, 1.273201, 6.227232], [2.392751, 4.25468, 5.305005], [3.127948, 8.218606, 14.541654], [4.797784, 6.218997, 15.459525], [4.78725, 9.234433, 16.457192], [3.21401, 7.223578, 17.465506], [1.634927, 5.251869, 18.436034], [4.789021, 8.209481, 0.987944], [3.222484, 6.245797, 1.991684], [3.151521, 9.229575, 2.901119], [5.128286, 7.203599, 4.148899], [3.539386, 5.268762, 13.344798], [3.971237, 8.213866, 12.144515], [2.290456, 6.221068, 11.215498], [5.450627, 9.232859, 10.211454], [3.874692, 7.228641, 9.203243], [2.292708, 5.248405, 8.237419], [5.455126, 8.231933, 7.219717], [3.872672, 6.252369, 6.208219], [3.972563, 9.233481, 5.291364], [4.696006, 3.234298, 14.53068], [6.369852, 1.232642, 15.471733], [6.360041, 4.244628, 16.45958], [4.79066, 2.235394, 17.463976], [3.216385, 0.259402, 18.44339], [6.358693, 3.237714, 1.002212], [4.804156, 1.263571, 2.010408], [4.695421, 4.274155, 2.924113], [6.688761, 2.222438, 4.090262], [5.11866, 0.289032, 13.336621], [5.536977, 3.238141, 12.137414], [3.867156, 1.238039, 11.218816], [7.026338, 4.250557, 10.208283], [5.448393, 2.243184, 9.20877], [3.870349, 0.265523, 8.231104], [7.027468, 3.238079, 7.229881], [5.436493, 1.271011, 6.221081], [5.539348, 4.251515, 5.306047], [6.271488, 8.216148, 14.530264], [7.944117, 6.218674, 15.459888], [7.934483, 9.235724, 16.452442], [6.364207, 7.219579, 17.464795], [4.79084, 5.233681, 18.441041], [7.951993, 8.21098, 0.968889], [6.375217, 6.280011, 2.012749], [6.32817, 9.227199, 2.866012], [8.263666, 7.202309, 4.124069], [6.695489, 5.262992, 13.335677], [7.119702, 8.216709, 12.140372], [5.441582, 6.222581, 11.217031], [8.60267, 9.226229, 10.201686], [7.023088, 7.227812, 9.203913], [5.444223, 5.25074, 8.230817], [8.581332, 8.234044, 7.191403], [7.010454, 6.243857, 6.221491], [7.10658, 9.253973, 5.289162], [7.844382, 3.230663, 14.52954], [0.069298, 1.238411, 15.454619], [0.057698, 4.246155, 16.464455], [7.941451, 2.238809, 17.462324], [6.361586, 0.24218, 18.48924], [0.063855, 3.229574, 0.999548], [7.953859, 1.265664, 1.996386], [7.84165, 4.253802, 2.917381], [0.38742, 2.231561, 4.114772], [8.27179, 0.284069, 13.334057], [8.688562, 3.230144, 12.137956], [7.01921, 1.238663, 11.218727], [0.722974, 4.24932, 10.208883], [8.597562, 2.240408, 9.205826], [7.022498, 0.265418, 8.227762], [0.722091, 3.236807, 7.226285], [8.579818, 1.259496, 6.203525], [8.688736, 4.255614, 5.302075], [-0.031445, 8.214899, 14.539984], [1.646502, 6.220825, 15.437443], [1.636539, 9.229186, 16.465591], [0.063407, 7.223822, 17.467729], [7.934855, 5.234563, 18.444197], [1.644662, 8.220678, 0.999515], [0.066763, 6.243547, 1.999299], [-0.048177, 9.223753, 2.904718], [1.971529, 7.193704, 4.114223], [0.390584, 5.25852, 13.336841], [0.816911, 8.213989, 12.143979], [8.594021, 6.219867, 11.216866], [2.298513, 9.229773, 10.216963], [0.72228, 7.224787, 9.210809], [8.594118, 5.253075, 8.230018], [2.290601, 8.22337, 7.226116], [0.720209, 6.253093, 6.224175], [0.84089, 9.245559, 5.284313]]}}, {"cell": "Σ5(310) tilt boundary with one Li", "site": "in place of one Mo, 0.1 Å from site 3, 13 neighbours at 2.68–3.16 Å and the next at 4.02", "energy_from_the_grain_eV": -0.055, "k_mesh": [4, 3, 2], "energy_eV": -531715.0617385791, "stress_GPa": [[3.6518, -0.0711, -0.1206], [-0.0711, 2.3554, 0.0429], [-0.1206, 0.0429, 0.7949]], "total_site_moment_bohr_magnetons": 0.0, "start_made_by": "relaxation in the learned potential PET-OMat", "start_angstrom": {"symbols": ["Mo", "Mo", "Mo", "Mo", "Mo", "Mo", "Mo", "Mo", "Mo", "Mo", "Mo", "Mo", "Mo", "Mo", "Mo", "Mo", "Mo", "Mo", "Mo", "Mo", "Mo", "Mo", "Mo", "Mo", "Mo", "Mo", "Mo", "Mo", "Mo", "Mo", "Mo", "Mo", "Mo", "Mo", "Mo", "Mo", "Mo", "Mo", "Mo", "Mo", "Mo", "Mo", "Li", "Mo", "Mo", "Mo", "Mo", "Mo", "Mo", "Mo", "Mo", "Mo", "Mo", "Mo", "Mo", "Mo", "Mo", "Mo", "Mo", "Mo", "Mo", "Mo", "Mo", "Mo", "Mo", "Mo", "Mo", "Mo", "Mo", "Mo", "Mo", "Mo", "Mo", "Mo", "Mo", "Mo", "Mo", "Mo", "Mo", "Mo", "Mo", "Mo", "Mo", "Mo", "Mo", "Mo", "Mo", "Mo", "Mo", "Mo", "Mo", "Mo", "Mo", "Mo", "Mo", "Mo", "Mo", "Mo", "Mo", "Mo", "Mo", "Mo", "Mo", "Mo", "Mo", "Mo", "Mo", "Mo"], "cell": [[9.4533, 0.0, 0.0], [0.0, 9.964653, 0.0], [0.0, 0.0, 18.447028]], "positions": [[1.543228, 3.235329, 14.531424], [3.212284, 1.241776, 15.450042], [3.207685, 4.25261, 16.453862], [1.636425, 2.243417, 17.460191], [0.052245, 0.266299, 18.441135], [3.199836, 3.252707, 0.979552], [1.655752, 1.266285, 1.989502], [1.541528, 4.248762, 2.9078], [3.530925, 2.181027, 4.137974], [1.96836, 0.282848, 13.341146], [2.392721, 3.231475, 12.138807], [0.722916, 1.237514, 11.21959], [3.88096, 4.245986, 10.211458], [2.303784, 2.23829, 9.207185], [0.726215, 0.259713, 8.234111], [3.888669, 3.232779, 7.229141], [2.306882, 1.266384, 6.215788], [2.42161, 4.219634, 5.28252], [3.121015, 8.218472, 14.536984], [4.787513, 6.222771, 15.451694], [4.782099, 9.23487, 16.462661], [3.213313, 7.220733, 17.465079], [1.632659, 5.244538, 18.438233], [4.775809, 8.249981, 1.004292], [3.218768, 6.242257, 2.005458], [3.081672, 9.229735, 2.927632], [5.116946, 7.203997, 4.100838], [3.543512, 5.265909, 13.335931], [3.96693, 8.214889, 12.140518], [2.298641, 6.218649, 11.217774], [5.455131, 9.229654, 10.211924], [3.877861, 7.221859, 9.210173], [2.30541, 5.238765, 8.227834], [5.457442, 8.21739, 7.231337], [3.878312, 6.242019, 6.225512], [3.969092, 9.220754, 5.301772], [4.697619, 3.230703, 14.541285], [6.362436, 1.241365, 15.450817], [6.357963, 4.252389, 16.45276], [4.785518, 2.235713, 17.490546], [3.19858, 0.256857, 18.431136], [6.369214, 3.25581, 0.974215], [4.794435, 1.314472, 1.946364], [4.69186, 4.215893, 2.896073], [6.741871, 2.260049, 4.149781], [5.119315, 0.284619, 13.336914], [5.542977, 3.233011, 12.139417], [3.87408, 1.237276, 11.217722], [7.031358, 4.246936, 10.212701], [5.455394, 2.238791, 9.204704], [3.878833, 0.258017, 8.228631], [7.035527, 3.240302, 7.229255], [5.453887, 1.261614, 6.204168], [5.555125, 4.258791, 5.301334], [6.27051, 8.217956, 14.536397], [7.938076, 6.223667, 15.458548], [7.93488, 9.232319, 16.467352], [6.359138, 7.221458, 17.465728], [4.782611, 5.255605, 18.438003], [7.922705, 8.222657, 1.000893], [6.361864, 6.256992, 2.007018], [6.234736, 9.251858, 2.945468], [8.263454, 7.203848, 4.100155], [6.694571, 5.267672, 13.336339], [7.118151, 8.216027, 12.140736], [5.44879, 6.220961, 11.219387], [8.6058, 9.230354, 10.210742], [7.029406, 7.222941, 9.211114], [5.45563, 5.24115, 8.234521], [8.606962, 8.217833, 7.228088], [7.029531, 6.248733, 6.227144], [7.119528, 9.232355, 5.291936], [7.845478, 3.236289, 14.532491], [0.060738, 1.239058, 15.458173], [0.056584, 4.248866, 16.46356], [7.933853, 2.242543, 17.462728], [6.367922, 0.252208, 18.426403], [0.057744, 3.234713, 0.990446], [7.904887, 1.264387, 2.000336], [7.844465, 4.249096, 2.906791], [0.400051, 2.213571, 4.110146], [8.269078, 0.283996, 13.34103], [8.695314, 3.232931, 12.138726], [7.024401, 1.238753, 11.219105], [0.729363, 4.246591, 10.211232], [8.605087, 2.240798, 9.209376], [7.028472, 0.261833, 8.230288], [0.734324, 3.236386, 7.229166], [8.60668, 1.265878, 6.225356], [8.712693, 4.258629, 5.298059], [-0.033954, 8.215407, 14.525324], [1.636011, 6.224473, 15.454989], [1.63299, 9.233881, 16.468801], [0.0592, 7.235362, 17.462565], [7.929306, 5.239686, 18.441428], [1.629045, 8.220441, 0.995155], [0.061532, 6.250442, 1.997118], [-0.043009, 9.247333, 2.912895], [1.965605, 7.19675, 4.110807], [0.392219, 5.266918, 13.337204], [0.816386, 8.213739, 12.140613], [8.599887, 6.22072, 11.219547], [2.304601, 9.229363, 10.211562], [0.727199, 7.222811, 9.210012], [8.607218, 5.242287, 8.231871], [2.301781, 8.215917, 7.232415], [0.728126, 6.245935, 6.228899], [0.816009, 9.233735, 5.303248]]}, "relaxed_by_dft_angstrom": {"symbols": ["Mo", "Mo", "Mo", "Mo", "Mo", "Mo", "Mo", "Mo", "Mo", "Mo", "Mo", "Mo", "Mo", "Mo", "Mo", "Mo", "Mo", "Mo", "Mo", "Mo", "Mo", "Mo", "Mo", "Mo", "Mo", "Mo", "Mo", "Mo", "Mo", "Mo", "Mo", "Mo", "Mo", "Mo", "Mo", "Mo", "Mo", "Mo", "Mo", "Mo", "Mo", "Mo", "Li", "Mo", "Mo", "Mo", "Mo", "Mo", "Mo", "Mo", "Mo", "Mo", "Mo", "Mo", "Mo", "Mo", "Mo", "Mo", "Mo", "Mo", "Mo", "Mo", "Mo", "Mo", "Mo", "Mo", "Mo", "Mo", "Mo", "Mo", "Mo", "Mo", "Mo", "Mo", "Mo", "Mo", "Mo", "Mo", "Mo", "Mo", "Mo", "Mo", "Mo", "Mo", "Mo", "Mo", "Mo", "Mo", "Mo", "Mo", "Mo", "Mo", "Mo", "Mo", "Mo", "Mo", "Mo", "Mo", "Mo", "Mo", "Mo", "Mo", "Mo", "Mo", "Mo", "Mo", "Mo", "Mo"], "cell": [[9.4533, 0.0, 0.0], [0.0, 9.964653, 0.0], [0.0, 0.0, 18.447028]], "positions": [[1.54236, 3.23925, 14.531802], [3.214599, 1.243511, 15.444543], [3.206628, 4.251273, 16.449796], [1.632835, 2.24635, 17.456411], [0.055692, 0.270877, 18.44394], [3.191729, 3.259155, 0.977871], [1.672233, 1.271653, 1.986314], [1.539214, 4.244092, 2.916832], [3.531969, 2.173931, 4.138874], [1.963498, 0.278458, 13.341339], [2.392738, 3.229349, 12.140731], [0.720691, 1.23544, 11.219106], [3.881705, 4.244147, 10.212551], [2.305212, 2.236205, 9.207272], [0.727744, 0.259475, 8.234446], [3.891489, 3.232754, 7.229316], [2.300949, 1.260157, 6.215286], [2.421623, 4.213136, 5.286278], [3.121769, 8.21576, 14.536638], [4.788864, 6.223508, 15.452444], [4.781197, 9.234267, 16.460018], [3.214865, 7.220912, 17.467689], [1.630802, 5.246869, 18.436525], [4.768792, 8.257389, 1.00341], [3.223519, 6.242688, 2.011222], [3.08946, 9.240881, 2.932546], [5.121076, 7.210596, 4.096166], [3.542324, 5.264551, 13.333907], [3.967317, 8.21585, 12.142097], [2.296343, 6.215503, 11.216297], [5.455421, 9.228747, 10.211085], [3.87759, 7.220258, 9.208467], [2.305011, 5.236368, 8.226592], [5.457094, 8.216386, 7.231777], [3.875499, 6.244959, 6.21921], [3.967817, 9.216378, 5.29785], [4.696776, 3.23105, 14.541929], [6.365025, 1.2444, 15.445925], [6.354551, 4.253419, 16.448783], [4.786551, 2.233584, 17.490902], [3.194954, 0.256587, 18.425525], [6.36043, 3.26116, 0.976918], [4.794802, 1.309657, 1.940142], [4.701356, 4.208272, 2.899067], [6.74675, 2.250551, 4.15785], [5.116426, 0.280529, 13.337442], [5.543384, 3.232712, 12.141411], [3.872352, 1.234314, 11.21627], [7.031705, 4.245851, 10.214695], [5.45599, 2.239694, 9.205512], [3.879869, 0.258387, 8.226075], [7.036754, 3.241051, 7.230897], [5.450179, 1.258936, 6.202695], [5.549787, 4.261927, 5.301912], [6.26837, 8.218981, 14.535633], [7.938576, 6.22548, 15.462429], [7.933225, 9.233355, 16.466041], [6.359003, 7.22019, 17.466245], [4.782783, 5.256033, 18.440955], [7.926883, 8.219522, 1.001679], [6.362054, 6.262707, 2.002533], [6.251059, 9.258178, 2.945664], [8.254832, 7.207007, 4.100073], [6.693665, 5.27096, 13.334132], [7.119979, 8.218839, 12.143704], [5.446076, 6.220499, 11.21838], [8.604431, 9.229484, 10.212748], [7.029909, 7.223171, 9.212117], [5.456393, 5.242637, 8.233562], [8.606964, 8.215294, 7.230208], [7.027699, 6.248265, 6.228065], [7.117913, 9.234337, 5.294606], [7.84343, 3.240037, 14.532957], [0.06461, 1.240351, 15.459874], [0.052692, 4.251593, 16.46191], [7.934141, 2.243397, 17.460306], [6.378109, 0.254233, 18.420479], [0.057216, 3.235558, 0.991802], [7.905627, 1.26986, 2.001735], [7.840481, 4.25328, 2.913187], [0.400807, 2.207548, 4.109362], [8.265174, 0.286489, 13.343088], [8.695238, 3.232727, 12.14058], [7.022476, 1.237321, 11.217803], [0.73017, 4.24616, 10.213976], [8.606642, 2.241018, 9.211396], [7.030051, 0.262521, 8.229942], [0.737072, 3.23836, 7.230465], [8.604631, 1.265577, 6.232766], [8.720905, 4.250477, 5.295773], [-0.034187, 8.213031, 14.520432], [1.636891, 6.225082, 15.457091], [1.62958, 9.236667, 16.463538], [0.062873, 7.239232, 17.462148], [7.928757, 5.238329, 18.440077], [1.629167, 8.219698, 1.00067], [0.064537, 6.24875, 1.996288], [-0.040727, 9.243758, 2.914098], [1.961133, 7.199057, 4.111733], [0.390462, 5.270833, 13.334656], [0.816938, 8.21139, 12.142393], [8.596375, 6.219711, 11.218762], [2.304345, 9.227528, 10.210168], [0.725812, 7.22208, 9.209494], [8.606718, 5.242692, 8.23217], [2.301403, 8.213581, 7.231987], [0.728581, 6.24452, 6.225221], [0.810518, 9.228246, 5.304434]]}}, {"cell": "Σ5(310) tilt boundary with one Li", "site": "interstitial, 9 neighbours at 2.27–3.02 Å and the next at 3.69", "energy_from_the_grain_eV": 0.181, "k_mesh": [4, 3, 2], "energy_eV": -536682.3905313743, "stress_GPa": [[2.2525, -0.0, 0.4625], [-0.0, 1.1624, -0.0], [0.4625, -0.0, -1.0566]], "total_site_moment_bohr_magnetons": 0.0, "start_made_by": "relaxation in the learned potential PET-OMat", "start_angstrom": {"symbols": ["Mo", "Mo", "Mo", "Mo", "Mo", "Mo", "Mo", "Mo", "Mo", "Mo", "Mo", "Mo", "Mo", "Mo", "Mo", "Mo", "Mo", "Mo", "Mo", "Mo", "Mo", "Mo", "Mo", "Mo", "Mo", "Mo", "Mo", "Mo", "Mo", "Mo", "Mo", "Mo", "Mo", "Mo", "Mo", "Mo", "Mo", "Mo", "Mo", "Mo", "Mo", "Mo", "Mo", "Mo", "Mo", "Mo", "Mo", "Mo", "Mo", "Mo", "Mo", "Mo", "Mo", "Mo", "Mo", "Mo", "Mo", "Mo", "Mo", "Mo", "Mo", "Mo", "Mo", "Mo", "Mo", "Mo", "Mo", "Mo", "Mo", "Mo", "Mo", "Mo", "Mo", "Mo", "Mo", "Mo", "Mo", "Mo", "Mo", "Mo", "Mo", "Mo", "Mo", "Mo", "Mo", "Mo", "Mo", "Mo", "Mo", "Mo", "Mo", "Mo", "Mo", "Mo", "Mo", "Mo", "Mo", "Mo", "Mo", "Mo", "Mo", "Mo", "Mo", "Mo", "Mo", "Mo", "Mo", "Mo", "Li"], "cell": [[9.4533, 0.0, 0.0], [0.0, 9.964653, 0.0], [0.0, 0.0, 18.447028]], "positions": [[1.560103, 3.238554, 14.531616], [3.233044, 1.242565, 15.438773], [3.229932, 4.254685, 16.450443], [1.665394, 2.245627, 17.452443], [0.099028, 0.266617, 18.421185], [3.234035, 3.251533, 0.974315], [1.680604, 1.265316, 1.99823], [1.565398, 4.256271, 2.910888], [3.509938, 2.274601, 4.115727], [1.966414, 0.285131, 13.335013], [2.373869, 3.238728, 12.14102], [0.701615, 1.242064, 11.230295], [3.85636, 4.252694, 10.221947], [2.269434, 2.245805, 9.224102], [0.68669, 0.266617, 8.248186], [3.841727, 3.245113, 7.252693], [2.25318, 1.277231, 6.236567], [2.355764, 4.269226, 5.320837], [3.13544, 8.217794, 14.530579], [4.807859, 6.223567, 15.442093], [4.808048, 9.235334, 16.444601], [3.241806, 7.226408, 17.454894], [1.666155, 5.246982, 18.430307], [4.820359, 8.220137, 0.966437], [3.239905, 6.250809, 2.001909], [3.155898, 9.227951, 2.915689], [5.119509, 7.284498, 4.111171], [3.54342, 5.27193, 13.33439], [3.950161, 8.215421, 12.141977], [2.276781, 6.223146, 11.229934], [5.430968, 9.235334, 10.224768], [3.848237, 7.221568, 9.226148], [2.270877, 5.242378, 8.248756], [5.418658, 8.220137, 7.255905], [3.859791, 6.234598, 6.232812], [3.771757, 9.157564, 5.465193], [4.708589, 3.239609, 14.524494], [6.387307, 1.244516, 15.427672], [6.382657, 4.252694, 16.447423], [4.815541, 2.253062, 17.42566], [3.240455, 0.265607, 18.418142], [6.397289, 3.245113, 0.969649], [4.823338, 1.297782, 1.880949], [4.726399, 4.256724, 2.907229], [6.729079, 2.274601, 4.106616], [5.119509, 0.281814, 13.334685], [5.53043, 3.239609, 12.144877], [3.85171, 1.244516, 11.241698], [7.009084, 4.254685, 10.218926], [5.423478, 2.253062, 9.24371], [3.838166, 0.271951, 8.284498], [7.004981, 3.251533, 7.248027], [5.415679, 1.297782, 6.341393], [5.512619, 4.256724, 5.315114], [6.288857, 8.215421, 14.527393], [7.962236, 6.223146, 15.439436], [7.962721, 9.234557, 16.441304], [6.390781, 7.221568, 17.443223], [4.814302, 5.246107, 18.425301], [7.999906, 8.202322, 0.940029], [6.379227, 6.234598, 1.98953], [6.467262, 9.157564, 2.757149], [8.285763, 7.194111, 4.109783], [6.695598, 5.27193, 13.334981], [7.103579, 8.217794, 12.138792], [5.431158, 6.223567, 11.227277], [8.579108, 9.234453, 10.217924], [6.997212, 7.226408, 9.214477], [5.424716, 5.246107, 8.244069], [8.559109, 8.221601, 7.239617], [6.999112, 6.250809, 6.220433], [7.08312, 9.227951, 5.306654], [7.86515, 3.238728, 14.52835], [0.084102, 1.242064, 15.439075], [0.081161, 4.250642, 16.450728], [7.969584, 2.245805, 17.445268], [6.400852, 0.271951, 18.384872], [0.090828, 3.23972, 0.982074], [7.985838, 1.277231, 1.985775], [7.883254, 4.269226, 2.901506], [0.392859, 2.20894, 4.111171], [8.272603, 0.285131, 13.334358], [8.678916, 3.238554, 12.137754], [7.005973, 1.242565, 11.230597], [0.704555, 4.250642, 10.218642], [8.573624, 2.245627, 9.216928], [6.998563, 0.265607, 8.251229], [0.694889, 3.23972, 7.240268], [8.558413, 1.265316, 6.224111], [8.67362, 4.256271, 5.311455], [-0.01159, 8.218473, 14.531037], [1.658219, 6.223136, 15.445718], [1.659908, 9.234453, 16.451446], [0.098243, 7.218746, 17.444453], [7.968141, 5.242378, 18.420615], [1.679907, 8.221601, 0.982724], [0.092014, 6.245671, 1.99165], [0.028625, 9.234818, 2.902493], [1.953254, 7.194111, 4.11256], [0.392859, 5.270447, 13.334685], [0.797308, 8.218473, 12.138334], [8.580798, 6.223136, 11.223652], [2.276295, 9.234557, 10.228065], [0.687475, 7.218746, 9.224918], [8.572863, 5.246982, 8.239064], [2.23911, 8.202322, 7.282313], [0.693703, 6.245671, 6.230692], [0.757093, 9.234818, 5.31985], [5.119509, 0.38909, 4.111171]]}, "relaxed_by_dft_angstrom": {"symbols": ["Mo", "Mo", "Mo", "Mo", "Mo", "Mo", "Mo", "Mo", "Mo", "Mo", "Mo", "Mo", "Mo", "Mo", "Mo", "Mo", "Mo", "Mo", "Mo", "Mo", "Mo", "Mo", "Mo", "Mo", "Mo", "Mo", "Mo", "Mo", "Mo", "Mo", "Mo", "Mo", "Mo", "Mo", "Mo", "Mo", "Mo", "Mo", "Mo", "Mo", "Mo", "Mo", "Mo", "Mo", "Mo", "Mo", "Mo", "Mo", "Mo", "Mo", "Mo", "Mo", "Mo", "Mo", "Mo", "Mo", "Mo", "Mo", "Mo", "Mo", "Mo", "Mo", "Mo", "Mo", "Mo", "Mo", "Mo", "Mo", "Mo", "Mo", "Mo", "Mo", "Mo", "Mo", "Mo", "Mo", "Mo", "Mo", "Mo", "Mo", "Mo", "Mo", "Mo", "Mo", "Mo", "Mo", "Mo", "Mo", "Mo", "Mo", "Mo", "Mo", "Mo", "Mo", "Mo", "Mo", "Mo", "Mo", "Mo", "Mo", "Mo", "Mo", "Mo", "Mo", "Mo", "Mo", "Mo", "Mo", "Li"], "cell": [[9.4533, 0.0, 0.0], [0.0, 9.964653, 0.0], [0.0, 0.0, 18.447028]], "positions": [[1.556669, 3.242821, 14.529142], [3.235284, 1.242703, 15.434675], [3.226243, 4.254253, 16.448692], [1.663843, 2.245172, 17.4479], [0.097378, 0.266226, 18.415793], [3.23216, 3.254048, 0.974237], [1.682952, 1.267943, 1.991132], [1.564027, 4.255461, 2.915922], [3.512202, 2.261767, 4.125282], [1.966349, 0.289592, 13.333322], [2.37526, 3.240296, 12.142854], [0.698819, 1.24305, 11.23203], [3.859014, 4.25159, 10.223235], [2.271627, 2.245535, 9.227211], [0.688339, 0.266226, 8.253577], [3.846609, 3.243993, 7.251362], [2.248995, 1.276572, 6.241643], [2.361328, 4.267351, 5.320188], [3.132446, 8.216157, 14.527566], [4.809417, 6.223578, 15.442505], [4.80438, 9.236484, 16.436409], [3.240851, 7.225728, 17.452752], [1.664725, 5.243539, 18.432233], [4.818544, 8.220321, 0.959619], [3.241288, 6.255394, 2.00272], [3.163115, 9.241814, 2.92198], [5.119509, 7.314931, 4.111171], [3.542008, 5.273785, 13.334329], [3.951167, 8.213738, 12.142533], [2.276476, 6.223097, 11.233383], [5.434637, 9.236484, 10.232962], [3.849167, 7.217634, 9.22447], [2.272829, 5.243126, 8.251898], [5.420474, 8.220321, 7.262723], [3.864946, 6.228449, 6.230039], [3.752655, 9.153685, 5.486463], [4.70743, 3.242194, 14.522707], [6.389996, 1.245329, 15.422693], [6.380004, 4.25159, 16.446136], [4.812761, 2.250804, 17.424288], [3.240428, 0.268048, 18.414225], [6.392409, 3.243993, 0.97098], [4.831786, 1.292011, 1.880998], [4.71914, 4.253961, 2.907032], [6.726815, 2.261767, 4.097061], [5.119509, 0.279021, 13.334685], [5.531588, 3.242194, 12.146664], [3.849021, 1.245329, 11.246678], [7.012774, 4.254253, 10.220678], [5.426257, 2.250804, 9.245082], [3.840732, 0.270469, 8.293093], [7.006858, 3.254048, 7.248105], [5.407232, 1.292011, 6.341345], [5.519878, 4.253961, 5.315311], [6.28785, 8.213738, 14.526838], [7.962541, 6.223097, 15.435987], [7.959999, 9.234654, 16.437239], [6.389851, 7.217634, 17.4449], [4.812181, 5.245754, 18.424113], [7.995622, 8.20181, 0.935144], [6.374071, 6.228449, 1.992303], [6.486362, 9.153685, 2.73588], [8.28796, 7.200004, 4.115797], [6.697009, 5.273785, 13.335041], [7.106572, 8.216157, 12.141805], [5.4296, 6.223578, 11.226865], [8.581831, 9.234329, 10.224138], [6.998166, 7.225728, 9.216618], [5.426836, 5.245754, 8.245258], [8.559519, 8.223458, 7.241674], [6.997729, 6.255394, 6.219622], [7.075902, 9.241814, 5.300362], [7.863757, 3.240296, 14.526516], [0.086899, 1.24305, 15.437341], [0.077705, 4.249447, 16.447928], [7.967391, 2.245535, 17.442159], [6.398286, 0.270469, 18.376277], [0.087506, 3.23947, 0.983689], [7.990023, 1.276572, 1.980699], [7.87769, 4.267351, 2.902154], [0.392859, 2.204049, 4.111171], [8.272669, 0.289592, 13.336049], [8.682348, 3.242821, 12.140228], [7.003734, 1.242703, 11.234695], [0.708013, 4.249447, 10.221442], [8.575175, 2.245172, 9.22147], [6.998589, 0.268048, 8.255145], [0.698211, 3.23947, 7.238653], [8.556065, 1.267943, 6.23121], [8.674991, 4.255461, 5.306421], [-0.014744, 8.219839, 14.52717], [1.660209, 6.221746, 15.448648], [1.657186, 9.234329, 16.445233], [0.097755, 7.219465, 17.443542], [7.966188, 5.243126, 18.417473], [1.679498, 8.223458, 0.980669], [0.091451, 6.245265, 1.989943], [0.03706, 9.229512, 2.897782], [1.951057, 7.200004, 4.106545], [0.392859, 5.279099, 13.334685], [0.800461, 8.219839, 12.1422], [8.578809, 6.221746, 11.220722], [2.279019, 9.234654, 10.232132], [0.687963, 7.219465, 9.225829], [8.574293, 5.243539, 8.237137], [2.243395, 8.20181, 7.287198], [0.694266, 6.245265, 6.232399], [0.748657, 9.229512, 5.32456], [5.119509, 0.37466, 4.111171]]}}, {"cell": "clean Σ5(210) tilt boundary", "k_mesh": [4, 5, 2], "energy_eV": -417259.3642981963, "stress_GPa": [[2.1112, -0.0, -0.0], [-0.0, 2.8849, 0.6803], [-0.0, 0.6803, 0.0646]], "total_site_moment_bohr_magnetons": 0.0, "start_made_by": "relaxation in the learned potential PET-OMat", "start_angstrom": {"symbols": ["Mo", "Mo", "Mo", "Mo", "Mo", "Mo", "Mo", "Mo", "Mo", "Mo", "Mo", "Mo", "Mo", "Mo", "Mo", "Mo", "Mo", "Mo", "Mo", "Mo", "Mo", "Mo", "Mo", "Mo", "Mo", "Mo", "Mo", "Mo", "Mo", "Mo", "Mo", "Mo", "Mo", "Mo", "Mo", "Mo", "Mo", "Mo", "Mo", "Mo", "Mo", "Mo", "Mo", "Mo", "Mo", "Mo", "Mo", "Mo", "Mo", "Mo", "Mo", "Mo", "Mo", "Mo", "Mo", "Mo", "Mo", "Mo", "Mo", "Mo", "Mo", "Mo", "Mo", "Mo", "Mo", "Mo", "Mo", "Mo", "Mo", "Mo", "Mo", "Mo", "Mo", "Mo", "Mo", "Mo", "Mo", "Mo", "Mo", "Mo", "Mo", "Mo", "Mo", "Mo"], "cell": [[9.4533, 0.0, 0.0], [0.0, 7.046074, -0.0], [0.0, -3.053299, 20.233088]], "positions": [[2.997783, 3.640136, 15.778866], [1.420515, 1.489416, 16.31053], [2.972782, -0.55738, 17.06934], [1.408091, 4.330616, 17.81642], [2.986838, 2.212335, 18.487894], [1.411616, 0.116367, 19.184777], [2.984653, -1.9943, 19.892651], [1.409103, 5.977842, 0.371061], [2.987166, 3.867176, 1.078935], [1.411288, 1.771207, 1.775817], [2.983641, -0.347074, 2.447291], [1.397232, 4.540922, 3.194372], [2.996065, 2.494126, 3.953182], [1.422233, 0.343406, 4.484846], [1.345103, -1.209489, 15.034734], [1.476311, 3.193314, 13.77445], [9.368434, 0.974636, 13.608447], [1.586668, -1.137845, 12.573951], [9.403434, 3.758377, 11.776877], [1.529087, 1.619054, 11.233586], [9.423526, -0.430827, 10.546249], [1.545776, 4.414369, 9.717463], [9.406837, 2.364488, 9.030125], [1.525684, 0.225165, 8.486834], [0.011118, 5.121387, 7.689761], [1.490684, 3.008906, 6.655264], [9.354061, 0.790228, 6.489261], [2.920653, 5.193031, 5.228978], [6.148883, 3.640136, 15.778866], [4.571615, 1.489416, 16.31053], [6.123882, -0.55738, 17.06934], [4.559191, 4.330616, 17.81642], [6.137938, 2.212335, 18.487894], [4.562716, 0.116367, 19.184777], [6.135753, -1.9943, 19.892651], [4.560203, 5.977842, 0.371061], [6.138266, 3.867176, 1.078935], [4.562388, 1.771207, 1.775817], [6.134741, -0.347074, 2.447291], [4.548332, 4.540922, 3.194372], [6.147165, 2.494126, 3.953182], [4.573333, 0.343406, 4.484846], [4.496203, -1.209489, 15.034734], [4.627411, 3.193314, 13.77445], [3.066234, 0.974636, 13.608447], [4.737768, -1.137845, 12.573951], [3.101234, 3.758377, 11.776877], [4.680187, 1.619054, 11.233586], [3.121326, -0.430827, 10.546249], [4.696876, 4.414369, 9.717463], [3.104637, 2.364488, 9.030125], [4.676784, 0.225165, 8.486834], [3.162218, 5.121387, 7.689761], [4.641784, 3.008906, 6.655264], [3.051861, 0.790228, 6.489261], [6.071753, 5.193031, 5.228978], [9.299983, 3.640136, 15.778866], [7.722715, 1.489416, 16.31053], [9.274982, -0.55738, 17.06934], [7.710291, 4.330616, 17.81642], [9.289038, 2.212335, 18.487894], [7.713816, 0.116367, 19.184777], [9.286853, -1.9943, 19.892651], [7.711303, 5.977842, 0.371061], [9.289366, 3.867176, 1.078935], [7.713488, 1.771207, 1.775817], [9.285841, -0.347074, 2.447291], [7.699432, 4.540922, 3.194372], [9.298265, 2.494126, 3.953182], [7.724433, 0.343406, 4.484846], [7.647303, -1.209489, 15.034734], [7.778511, 3.193314, 13.77445], [6.217334, 0.974636, 13.608447], [7.888868, -1.137845, 12.573951], [6.252334, 3.758377, 11.776877], [7.831287, 1.619054, 11.233586], [6.272426, -0.430827, 10.546249], [7.847976, 4.414369, 9.717463], [6.255737, 2.364488, 9.030125], [7.827884, 0.225165, 8.486834], [6.313318, 5.121387, 7.689761], [7.792884, 3.008906, 6.655264], [6.202961, 0.790228, 6.489261], [9.222853, 5.193031, 5.228978]]}, "relaxed_by_dft_angstrom": {"symbols": ["Mo", "Mo", "Mo", "Mo", "Mo", "Mo", "Mo", "Mo", "Mo", "Mo", "Mo", "Mo", "Mo", "Mo", "Mo", "Mo", "Mo", "Mo", "Mo", "Mo", "Mo", "Mo", "Mo", "Mo", "Mo", "Mo", "Mo", "Mo", "Mo", "Mo", "Mo", "Mo", "Mo", "Mo", "Mo", "Mo", "Mo", "Mo", "Mo", "Mo", "Mo", "Mo", "Mo", "Mo", "Mo", "Mo", "Mo", "Mo", "Mo", "Mo", "Mo", "Mo", "Mo", "Mo", "Mo", "Mo", "Mo", "Mo", "Mo", "Mo", "Mo", "Mo", "Mo", "Mo", "Mo", "Mo", "Mo", "Mo", "Mo", "Mo", "Mo", "Mo", "Mo", "Mo", "Mo", "Mo", "Mo", "Mo", "Mo", "Mo", "Mo", "Mo", "Mo", "Mo"], "cell": [[9.4533, 0.0, 0.0], [0.0, 7.046074, 0.0], [0.0, -3.053299, 20.233088]], "positions": [[2.954539, 3.603822, 15.80185], [1.395892, 1.450351, 16.31299], [2.915157, -0.58458, 17.067866], [1.364966, 4.325785, 17.814678], [2.950247, 2.198098, 18.488725], [1.375812, 0.106427, 19.184645], [2.944017, -1.994581, 19.902513], [1.368467, 5.978123, 0.361198], [2.951362, 3.877115, 1.079066], [1.374697, 1.785444, 1.774987], [2.940516, -0.342243, 2.449033], [1.339607, 4.568123, 3.195846], [2.971442, 2.533191, 3.950722], [1.378989, 0.37972, 4.461862], [1.226199, -1.214053, 15.004457], [1.498674, 3.257589, 13.785637], [9.393061, 1.011698, 13.588055], [1.709827, -1.13447, 12.574357], [9.481789, 3.753177, 11.771745], [1.596245, 1.622353, 11.228971], [9.508416, -0.436899, 10.548384], [1.630666, 4.420441, 9.715327], [9.473995, 2.361189, 9.034741], [1.604039, 0.230365, 8.491966], [0.134277, 5.118012, 7.689355], [1.515311, 2.971844, 6.675657], [9.376424, 0.725953, 6.478075], [2.801749, 5.197595, 5.259254], [6.105639, 3.603822, 15.80185], [4.546992, 1.450351, 16.31299], [6.066257, -0.58458, 17.067866], [4.516066, 4.325785, 17.814678], [6.101347, 2.198098, 18.488725], [4.526912, 0.106427, 19.184645], [6.095117, -1.994581, 19.902513], [4.519567, 5.978123, 0.361198], [6.102462, 3.877115, 1.079066], [4.525797, 1.785444, 1.774987], [6.091616, -0.342243, 2.449033], [4.490707, 4.568123, 3.195846], [6.122542, 2.533191, 3.950722], [4.530089, 0.37972, 4.461862], [4.377299, -1.214053, 15.004457], [4.649774, 3.257589, 13.785637], [3.090861, 1.011698, 13.588055], [4.860927, -1.13447, 12.574357], [3.179589, 3.753177, 11.771745], [4.747345, 1.622353, 11.228971], [3.206216, -0.436899, 10.548384], [4.781766, 4.420441, 9.715327], [3.171795, 2.361189, 9.034741], [4.755139, 0.230365, 8.491966], [3.285377, 5.118012, 7.689355], [4.666411, 2.971844, 6.675657], [3.074224, 0.725953, 6.478075], [5.952849, 5.197595, 5.259254], [9.256739, 3.603822, 15.80185], [7.698092, 1.450351, 16.31299], [9.217357, -0.58458, 17.067866], [7.667166, 4.325785, 17.814678], [9.252447, 2.198098, 18.488725], [7.678012, 0.106427, 19.184645], [9.246217, -1.994581, 19.902513], [7.670667, 5.978123, 0.361198], [9.253562, 3.877115, 1.079066], [7.676897, 1.785444, 1.774987], [9.242716, -0.342243, 2.449033], [7.641807, 4.568123, 3.195846], [9.273642, 2.533191, 3.950722], [7.681189, 0.37972, 4.461862], [7.528399, -1.214053, 15.004457], [7.800874, 3.257589, 13.785637], [6.241961, 1.011698, 13.588055], [8.012027, -1.13447, 12.574357], [6.330689, 3.753177, 11.771745], [7.898445, 1.622353, 11.228971], [6.357316, -0.436899, 10.548384], [7.932866, 4.420441, 9.715327], [6.322895, 2.361189, 9.034741], [7.906239, 0.230365, 8.491966], [6.436477, 5.118012, 7.689355], [7.817511, 2.971844, 6.675657], [6.225324, 0.725953, 6.478075], [9.103949, 5.197595, 5.259254]]}}, {"cell": "Σ5(210) tilt boundary with one Li", "site": "in place of one Mo, 0.2 Å from site 1, 12 neighbours at 2.47–3.21 Å and the next at 4.15", "energy_from_the_grain_eV": -0.92, "k_mesh": [4, 5, 2], "energy_eV": -412496.5563329509, "stress_GPa": [[2.5305, 0.0889, -0.3973], [0.0889, 3.4471, 0.2397], [-0.3973, 0.2397, 1.6718]], "total_site_moment_bohr_magnetons": 0.0, "start_made_by": "relaxation in the learned potential PET-OMat", "start_angstrom": {"symbols": ["Mo", "Mo", "Mo", "Mo", "Mo", "Mo", "Mo", "Mo", "Mo", "Mo", "Mo", "Mo", "Mo", "Mo", "Mo", "Mo", "Mo", "Mo", "Mo", "Mo", "Mo", "Mo", "Mo", "Mo", "Mo", "Mo", "Li", "Mo", "Mo", "Mo", "Mo", "Mo", "Mo", "Mo", "Mo", "Mo", "Mo", "Mo", "Mo", "Mo", "Mo", "Mo", "Mo", "Mo", "Mo", "Mo", "Mo", "Mo", "Mo", "Mo", "Mo", "Mo", "Mo", "Mo", "Mo", "Mo", "Mo", "Mo", "Mo", "Mo", "Mo", "Mo", "Mo", "Mo", "Mo", "Mo", "Mo", "Mo", "Mo", "Mo", "Mo", "Mo", "Mo", "Mo", "Mo", "Mo", "Mo", "Mo", "Mo", "Mo", "Mo", "Mo", "Mo", "Mo"], "cell": [[9.4533, 0.0, 0.0], [0.0, 7.046074, 0.0], [0.0, -3.053299, 20.233088]], "positions": [[2.945191, 3.57063, 15.823019], [1.383869, 1.414787, 16.318829], [2.882785, -0.627159, 17.093325], [1.338245, 4.289069, 17.836383], [2.921748, 2.157938, 18.508367], [1.344404, 0.067327, 19.207529], [2.90733, -2.039382, 19.935592], [1.327387, 5.935688, 0.395804], [2.908853, 3.840036, 1.102083], [1.330944, 1.738685, 1.810591], [2.879292, -0.38291, 2.493375], [1.283085, 4.524592, 3.240081], [2.916568, 2.488883, 3.963115], [1.32814, 0.340206, 4.538658], [1.174291, -1.214164, 14.994065], [1.527891, 3.287641, 13.786834], [9.433477, 1.039005, 13.555507], [1.782296, -1.097116, 12.568815], [9.541468, 3.781582, 11.749561], [1.656154, 1.661595, 11.211919], [9.579193, -0.382547, 10.51425], [1.705522, 4.465672, 9.706138], [9.534531, 2.399551, 8.937509], [1.663221, 0.303294, 8.462511], [0.262437, 5.198394, 7.706035], [1.528828, 3.05216, 6.649381], [9.37943, 0.83729, 6.481898], [2.70278, 5.191029, 5.295639], [6.099295, 3.571115, 15.823158], [4.535644, 1.413632, 16.318219], [6.037517, -0.626814, 17.091025], [4.490678, 4.289963, 17.830269], [6.072544, 2.15714, 18.507227], [4.496782, 0.064852, 19.203291], [6.060894, -2.040778, 19.928638], [4.480326, 5.93064, 0.376593], [6.062547, 3.837663, 1.098104], [4.481506, 1.739769, 1.793151], [6.047252, -0.388858, 2.481445], [4.433168, 4.520823, 3.22073], [6.078716, 2.489367, 3.945461], [4.489336, 0.329602, 4.478219], [4.325446, -1.215312, 14.995232], [4.681991, 3.283714, 13.789414], [3.130673, 1.03829, 13.562339], [4.948861, -1.098218, 12.589032], [3.239228, 3.79586, 11.774983], [4.812703, 1.657975, 11.227086], [3.276527, -0.399702, 10.533123], [4.866923, 4.460106, 9.717195], [3.234019, 2.408132, 9.038428], [4.817119, 0.269516, 8.498851], [3.393921, 5.180447, 7.710485], [4.683019, 3.053757, 6.733149], [3.118585, 0.814695, 6.485988], [5.858431, 5.191626, 5.284812], [9.248917, 3.57151, 15.824548], [7.688612, 1.414434, 16.31851], [9.186316, -0.627081, 17.088659], [7.642687, 4.28968, 17.834779], [9.223786, 2.154339, 18.513003], [7.648793, 0.066418, 19.206698], [9.212048, -2.039188, 19.931523], [7.636167, 5.935589, 0.392628], [9.212628, 3.831361, 1.123193], [7.634908, 1.737449, 1.803055], [9.197177, -0.370804, 2.50627], [7.592158, 4.52286, 3.240534], [9.232381, 2.47267, 4.033539], [7.64125, 0.343869, 4.511854], [7.472929, -1.214053, 14.988575], [7.836938, 3.287264, 13.785766], [6.287094, 1.038611, 13.55529], [8.096103, -1.100326, 12.561601], [6.393807, 3.791272, 11.76807], [7.967397, 1.662349, 11.203835], [6.440689, -0.398683, 10.517708], [8.01571, 4.464829, 9.700338], [6.401825, 2.405923, 9.014167], [7.977818, 0.291958, 8.440535], [6.56929, 5.181374, 7.685661], [7.799115, 3.061901, 6.314318], [6.196523, 0.812601, 6.473801], [9.005157, 5.215535, 5.296849]]}, "relaxed_by_dft_angstrom": {"symbols": ["Mo", "Mo", "Mo", "Mo", "Mo", "Mo", "Mo", "Mo", "Mo", "Mo", "Mo", "Mo", "Mo", "Mo", "Mo", "Mo", "Mo", "Mo", "Mo", "Mo", "Mo", "Mo", "Mo", "Mo", "Mo", "Mo", "Li", "Mo", "Mo", "Mo", "Mo", "Mo", "Mo", "Mo", "Mo", "Mo", "Mo", "Mo", "Mo", "Mo", "Mo", "Mo", "Mo", "Mo", "Mo", "Mo", "Mo", "Mo", "Mo", "Mo", "Mo", "Mo", "Mo", "Mo", "Mo", "Mo", "Mo", "Mo", "Mo", "Mo", "Mo", "Mo", "Mo", "Mo", "Mo", "Mo", "Mo", "Mo", "Mo", "Mo", "Mo", "Mo", "Mo", "Mo", "Mo", "Mo", "Mo", "Mo", "Mo", "Mo", "Mo", "Mo", "Mo", "Mo"], "cell": [[9.4533, 0.0, 0.0], [0.0, 7.046074, 0.0], [0.0, -3.053299, 20.233088]], "positions": [[2.954748, 3.555826, 15.830732], [1.390001, 1.400369, 16.316092], [2.887126, -0.637675, 17.09508], [1.342859, 4.274253, 17.842637], [2.9236, 2.141383, 18.513636], [1.346804, 0.051888, 19.209346], [2.906983, -2.057702, 19.933106], [1.331202, 5.918245, 0.404208], [2.908228, 3.817811, 1.105622], [1.328702, 1.713558, 1.815898], [2.883199, -0.400739, 2.497675], [1.299299, 4.488733, 3.254334], [2.907558, 2.449088, 3.954116], [1.340787, 0.296367, 4.568055], [1.190821, -1.23545, 14.993098], [1.539108, 3.278358, 13.788516], [9.426755, 1.046121, 13.537294], [1.740663, -1.072817, 12.555116], [9.534246, 3.812222, 11.755474], [1.651183, 1.690226, 11.201307], [9.562112, -0.356843, 10.504662], [1.696543, 4.484175, 9.703772], [9.523521, 2.428379, 8.936313], [1.653501, 0.326563, 8.444568], [0.23034, 5.242744, 7.692166], [1.532313, 3.095332, 6.589897], [9.38154, 0.940335, 6.490449], [2.761124, 5.17884, 5.292164], [6.109266, 3.554709, 15.832058], [4.543765, 1.396704, 16.316941], [6.043259, -0.640502, 17.095854], [4.495205, 4.275282, 17.836129], [6.073981, 2.140423, 18.513515], [4.497374, 0.048974, 19.203037], [6.061281, -2.059309, 19.931436], [4.485061, 5.912152, 0.386444], [6.061194, 3.815444, 1.102373], [4.481735, 1.718168, 1.796111], [6.056535, -0.406828, 2.489635], [4.452532, 4.489085, 3.227225], [6.080013, 2.450206, 3.945918], [4.492623, 0.29615, 4.492365], [4.351043, -1.24034, 14.991418], [4.694093, 3.276904, 13.793345], [3.123473, 1.038652, 13.544406], [4.90565, -1.076853, 12.57897], [3.232653, 3.829481, 11.782641], [4.809953, 1.689947, 11.224317], [3.25578, -0.371627, 10.529459], [4.855831, 4.483361, 9.717203], [3.222634, 2.441671, 9.039325], [4.801695, 0.303354, 8.502917], [3.370779, 5.220347, 7.718831], [4.685408, 3.109129, 6.71001], [3.114313, 0.868891, 6.48888], [5.902264, 5.179899, 5.26306], [9.257629, 3.55992, 15.83074], [7.695323, 1.398836, 16.318297], [9.19153, -0.638606, 17.089143], [7.647681, 4.274753, 17.843098], [9.224767, 2.138958, 18.519392], [7.650991, 0.04995, 19.211457], [9.21284, -2.05631, 19.930809], [7.641028, 5.916585, 0.403512], [9.212099, 3.809619, 1.128905], [7.636463, 1.711344, 1.812085], [9.20428, -0.388951, 2.515627], [7.612861, 4.48747, 3.244936], [9.232521, 2.428246, 4.040312], [7.651551, 0.305175, 4.549704], [7.490562, -1.236411, 14.989303], [7.852755, 3.277755, 13.788594], [6.284873, 1.043439, 13.533567], [8.051908, -1.07744, 12.545292], [6.389987, 3.825927, 11.775077], [7.96318, 1.692139, 11.191703], [6.427361, -0.368224, 10.509857], [8.004393, 4.484109, 9.685065], [6.392399, 2.433762, 9.016133], [7.964689, 0.319466, 8.419841], [6.535409, 5.214542, 7.672552], [7.781128, 3.083329, 6.335614], [6.177586, 0.850104, 6.489636], [9.059182, 5.22189, 5.28836]]}}, {"cell": "Σ5(210) tilt boundary with one Li", "site": "interstitial, 10 neighbours at 2.37–2.94 Å and the next at 3.91", "energy_from_the_grain_eV": -0.736, "k_mesh": [4, 5, 2], "energy_eV": -417463.93952369783, "stress_GPa": [[0.1214, -0.066, 0.8481], [-0.066, 1.877, 0.5983], [0.8481, 0.5983, -2.1022]], "total_site_moment_bohr_magnetons": 0.0, "start_made_by": "relaxation in the learned potential PET-OMat", "start_angstrom": {"symbols": ["Mo", "Mo", "Mo", "Mo", "Mo", "Mo", "Mo", "Mo", "Mo", "Mo", "Mo", "Mo", "Mo", "Mo", "Mo", "Mo", "Mo", "Mo", "Mo", "Mo", "Mo", "Mo", "Mo", "Mo", "Mo", "Mo", "Mo", "Mo", "Mo", "Mo", "Mo", "Mo", "Mo", "Mo", "Mo", "Mo", "Mo", "Mo", "Mo", "Mo", "Mo", "Mo", "Mo", "Mo", "Mo", "Mo", "Mo", "Mo", "Mo", "Mo", "Mo", "Mo", "Mo", "Mo", "Mo", "Mo", "Mo", "Mo", "Mo", "Mo", "Mo", "Mo", "Mo", "Mo", "Mo", "Mo", "Mo", "Mo", "Mo", "Mo", "Mo", "Mo", "Mo", "Mo", "Mo", "Mo", "Mo", "Mo", "Mo", "Mo", "Mo", "Mo", "Mo", "Mo", "Li"], "cell": [[9.4533, 0.0, 0.0], [0.0, 7.046074, 0.0], [0.0, -3.053299, 20.233088]], "positions": [[2.989152, 3.695395, 15.789802], [1.431612, 1.538376, 16.330859], [2.974771, -0.490952, 17.053122], [1.410405, 4.42546, 17.797462], [2.995831, 2.302567, 18.473992], [1.413868, 0.206257, 19.161962], [2.991772, -1.885103, 19.875589], [1.409632, 6.10096, 0.311181], [2.996622, 3.976242, 1.019571], [1.413151, 1.903399, 1.746655], [2.989279, -0.217721, 2.398773], [1.415092, 4.70587, 3.024115], [3.007828, 2.670351, 3.971106], [1.435748, 0.52035, 4.402552], [1.33913, -1.175507, 14.996737], [1.491948, 3.195306, 13.803563], [9.368729, 0.959801, 13.984563], [1.578018, -1.247686, 12.555314], [9.418604, 3.620177, 11.797861], [1.523281, 1.498524, 11.260033], [9.418908, -0.54795, 10.568215], [1.544664, 4.291049, 9.757817], [9.393625, 2.227634, 9.071879], [1.533448, 0.100154, 8.491846], [0.032244, 4.999831, 7.809288], [1.507397, 2.860647, 6.80083], [9.351172, 0.687275, 6.465176], [2.913428, 5.159271, 5.239415], [6.141402, 3.70007, 15.784221], [4.584043, 1.538376, 16.330859], [6.127157, -0.492205, 17.056666], [4.568152, 4.42546, 17.797462], [6.15018, 2.301852, 18.487041], [4.579375, 0.206257, 19.161962], [6.147187, -1.887688, 19.897115], [4.573911, 6.10096, 0.311181], [6.16978, 3.978506, 1.065137], [4.578511, 1.903399, 1.746655], [6.141847, -0.248302, 2.443386], [4.53445, 4.70587, 3.024115], [6.166327, 2.665002, 3.96678], [4.542555, 0.52035, 4.402552], [4.487726, -1.175507, 14.996737], [4.617647, 3.195306, 13.803563], [3.057094, 0.902871, 13.509378], [4.733225, -1.247686, 12.555314], [3.110786, 3.634038, 11.788041], [4.675842, 1.498524, 11.260033], [3.117319, -0.560513, 10.549014], [4.689973, 4.291049, 9.757817], [3.099562, 2.215648, 9.056502], [4.688124, 0.100154, 8.491846], [3.155622, 4.984567, 7.698134], [4.606791, 2.860647, 6.80083], [3.054798, 0.544116, 6.464272], [5.495603, 5.153434, 5.298403], [9.290202, 3.70007, 15.784221], [7.734478, 1.543434, 16.341445], [9.275685, -0.492205, 17.056666], [7.715929, 4.420381, 17.807128], [9.294782, 2.301852, 18.487041], [7.723272, 0.208037, 19.178073], [9.289657, -1.887688, 19.897115], [7.718422, 6.086846, 0.378797], [9.276764, 3.978506, 1.065137], [7.722481, 1.910653, 1.785148], [9.290011, -0.248302, 2.443386], [7.701421, 4.689591, 3.365505], [9.302629, 2.665002, 3.96678], [7.715802, 0.476994, 4.401235], [7.640078, -1.163529, 14.976486], [7.781448, 3.215698, 13.807581], [6.198759, 0.959801, 13.984563], [7.882272, -1.246882, 12.544401], [6.256267, 3.620177, 11.797861], [7.826212, 1.497541, 11.284085], [6.26903, -0.54795, 10.568215], [7.843969, 4.299996, 9.756791], [6.258799, 2.227634, 9.071879], [7.837436, 0.127178, 8.501596], [6.279, 4.999831, 7.809288], [7.783744, 2.945371, 6.665053], [6.211723, 0.687275, 6.465176], [9.784552, 5.153434, 5.298403], [7.759069, -1.335641, 6.123717]]}, "relaxed_by_dft_angstrom": {"symbols": ["Mo", "Mo", "Mo", "Mo", "Mo", "Mo", "Mo", "Mo", "Mo", "Mo", "Mo", "Mo", "Mo", "Mo", "Mo", "Mo", "Mo", "Mo", "Mo", "Mo", "Mo", "Mo", "Mo", "Mo", "Mo", "Mo", "Mo", "Mo", "Mo", "Mo", "Mo", "Mo", "Mo", "Mo", "Mo", "Mo", "Mo", "Mo", "Mo", "Mo", "Mo", "Mo", "Mo", "Mo", "Mo", "Mo", "Mo", "Mo", "Mo", "Mo", "Mo", "Mo", "Mo", "Mo", "Mo", "Mo", "Mo", "Mo", "Mo", "Mo", "Mo", "Mo", "Mo", "Mo", "Mo", "Mo", "Mo", "Mo", "Mo", "Mo", "Mo", "Mo", "Mo", "Mo", "Mo", "Mo", "Mo", "Mo", "Mo", "Mo", "Mo", "Mo", "Mo", "Mo", "Li"], "cell": [[9.4533, 0.0, 0.0], [0.0, 7.046074, 0.0], [0.0, -3.053299, 20.233088]], "positions": [[2.952513, 3.728373, 15.76672], [1.388114, 1.578989, 16.335073], [2.948511, -0.463309, 17.039727], [1.38772, 4.437544, 17.794383], [2.976886, 2.317564, 18.46724], [1.399715, 0.221335, 19.162959], [2.986555, -1.871649, 19.863518], [1.40922, 6.112752, 0.311756], [2.999069, 3.980592, 1.017656], [1.420858, 1.898944, 1.749107], [3.011229, -0.209679, 2.389076], [1.454839, 4.690775, 2.999631], [3.022733, 2.653539, 3.964834], [1.475413, 0.487547, 4.421914], [1.29407, -1.162044, 15.028728], [1.45761, 3.144787, 13.790962], [9.348637, 0.9374, 14.032268], [1.640779, -1.273973, 12.561721], [9.422192, 3.594532, 11.793605], [1.526569, 1.462651, 11.255589], [9.444566, -0.566486, 10.56855], [1.534331, 4.273531, 9.765503], [9.398523, 2.209676, 9.081169], [1.511974, 0.078766, 8.481616], [-0.025803, 4.999776, 7.804534], [1.514076, 2.897543, 6.811388], [9.357662, 0.733794, 6.461832], [3.006668, 5.195246, 5.203368], [6.109001, 3.739596, 15.765379], [4.552462, 1.583843, 16.332079], [6.106063, -0.470677, 17.054412], [4.543658, 4.436654, 17.790892], [6.131286, 2.320946, 18.480093], [4.56789, 0.221062, 19.162549], [6.139918, -1.882116, 19.89076], [4.568219, 6.112524, 0.313853], [6.163997, 3.97895, 1.056841], [4.581648, 1.900587, 1.749822], [6.165005, -0.249287, 2.442437], [4.570787, 4.692959, 3.01758], [6.177801, 2.667104, 3.95865], [4.583907, 0.495307, 4.418496], [4.434661, -1.157865, 15.016677], [4.595664, 3.175878, 13.787145], [3.042781, 0.870715, 13.517536], [4.811273, -1.277349, 12.587963], [3.111779, 3.622497, 11.781138], [4.672817, 1.464876, 11.266744], [3.134939, -0.56976, 10.549218], [4.682825, 4.274166, 9.778068], [3.100781, 2.207383, 9.064941], [4.674241, 0.08157, 8.486719], [3.114149, 5.001203, 7.701059], [4.628002, 2.895701, 6.815888], [3.071193, 0.636796, 6.467663], [5.578711, 5.148943, 5.276428], [9.258181, 3.741696, 15.766773], [7.697664, 1.58551, 16.340257], [9.247657, -0.466758, 17.058713], [7.692032, 4.429747, 17.805356], [9.271777, 2.323511, 18.482165], [7.708257, 0.218402, 19.178496], [9.28449, -1.88234, 19.891119], [7.715214, 6.092185, 0.378422], [9.278017, 3.979303, 1.057919], [7.726107, 1.903859, 1.787238], [9.312306, -0.248965, 2.439692], [7.737833, 4.679229, 3.323809], [9.320015, 2.657211, 3.954173], [7.758339, 0.467753, 4.438397], [7.593362, -1.154386, 15.002505], [7.757316, 3.189191, 13.797614], [6.166694, 0.949829, 14.023709], [7.955971, -1.271, 12.56782], [6.26482, 3.590003, 11.79194], [7.827781, 1.467204, 11.268993], [6.284261, -0.567095, 10.583101], [7.837434, 4.281825, 9.748328], [6.255475, 2.204723, 9.087682], [7.815637, 0.095487, 8.489509], [6.208471, 4.99537, 7.828327], [7.796693, 2.92328, 6.738582], [6.226363, 0.739163, 6.463931], [9.901267, 5.122186, 5.232772], [7.76812, -1.36921, 6.094266]]}}, {"cell": "Σ5(210) tilt boundary with one Li", "site": "interstitial, 10 neighbours at 2.37–2.94 Å and the next at 3.91", "energy_from_the_grain_eV": -0.734, "k_mesh": [4, 5, 2], "energy_eV": -417463.93987699447, "stress_GPa": [[0.1224, 0.0705, -0.9383], [0.0705, 1.891, 0.5757], [-0.9383, 0.5757, -2.0561]], "total_site_moment_bohr_magnetons": 0.0, "start_made_by": "relaxation in the learned potential PET-OMat", "start_angstrom": {"symbols": ["Mo", "Mo", "Mo", "Mo", "Mo", "Mo", "Mo", "Mo", "Mo", "Mo", "Mo", "Mo", "Mo", "Mo", "Mo", "Mo", "Mo", "Mo", "Mo", "Mo", "Mo", "Mo", "Mo", "Mo", "Mo", "Mo", "Mo", "Mo", "Mo", "Mo", "Mo", "Mo", "Mo", "Mo", "Mo", "Mo", "Mo", "Mo", "Mo", "Mo", "Mo", "Mo", "Mo", "Mo", "Mo", "Mo", "Mo", "Mo", "Mo", "Mo", "Mo", "Mo", "Mo", "Mo", "Mo", "Mo", "Mo", "Mo", "Mo", "Mo", "Mo", "Mo", "Mo", "Mo", "Mo", "Mo", "Mo", "Mo", "Mo", "Mo", "Mo", "Mo", "Mo", "Mo", "Mo", "Mo", "Mo", "Mo", "Mo", "Mo", "Mo", "Mo", "Mo", "Mo", "Li"], "cell": [[9.4533, 0.0, 0.0], [0.0, 7.046074, 0.0], [0.0, -3.053299, 20.233088]], "positions": [[2.989412, 3.52929, 15.870106], [1.435891, 1.343579, 16.308765], [2.96933, -0.679415, 16.909999], [1.40943, 4.262468, 17.830206], [2.987892, 2.105417, 18.490673], [1.433279, 0.039478, 19.209834], [2.981475, -2.064187, 19.896784], [1.407654, 5.909955, 0.379667], [2.984054, 3.815931, 1.096106], [1.410233, 1.725285, 1.788906], [2.972188, -0.389211, 2.461122], [1.379506, 4.515653, 3.217082], [2.992103, 2.496045, 3.952401], [1.398342, 0.341561, 4.482264], [0.771337, -1.152227, 14.972634], [1.491339, 3.30295, 13.804557], [9.339298, 1.126507, 13.46484], [1.560102, -1.018716, 12.458107], [9.426347, 3.879116, 11.775039], [1.543901, 1.746778, 11.198095], [9.431275, -0.317588, 10.50893], [1.561274, 4.521475, 9.690713], [9.415513, 2.471174, 9.018267], [1.549021, 0.335628, 8.469532], [0.038836, 5.220127, 7.693178], [1.482747, 3.047259, 6.634537], [9.355447, 0.806135, 6.470487], [2.867011, 5.206124, 5.252476], [6.162125, 3.488916, 15.867919], [4.572681, 1.344991, 16.307842], [6.137108, -0.69233, 17.248076], [4.557914, 4.26188, 17.83075], [6.132352, 2.111979, 18.528142], [4.541519, 0.039203, 19.210201], [6.125583, -2.081494, 19.962898], [4.551266, 5.909856, 0.380023], [6.12911, 3.816098, 1.11588], [4.553558, 1.724997, 1.789478], [6.120932, -0.398091, 2.480699], [4.526081, 4.515396, 3.218616], [6.140785, 2.494994, 3.958749], [4.546134, 0.341316, 4.483662], [5.053617, -1.149502, 14.979208], [4.631512, 3.306757, 13.804621], [3.063329, 1.045582, 13.614164], [4.773435, -1.020171, 12.460373], [3.121843, 3.852534, 11.769499], [4.681115, 1.746685, 11.19861], [3.132776, -0.33186, 10.509795], [4.712022, 4.521457, 9.690407], [3.114005, 2.465513, 9.010858], [4.702585, 0.336518, 8.469377], [3.197166, 5.21767, 7.686311], [4.633578, 3.042784, 6.614413], [3.05231, 0.802537, 6.467336], [6.0128, 5.205912, 5.262306], [9.268431, 3.487865, 15.868698], [7.731066, 1.339633, 16.306579], [9.255622, -0.692295, 17.244113], [7.710275, 4.232756, 17.874975], [9.296671, 2.11181, 18.528121], [7.714637, 0.040328, 19.256704], [9.290133, -2.081181, 19.962265], [7.705885, 5.90714, 0.40175], [9.292143, 3.816293, 1.11559], [7.708438, 1.721366, 1.805046], [9.276149, -0.397725, 2.479874], [7.679197, 4.51263, 3.231205], [9.297018, 2.495421, 3.958161], [7.699092, 0.336907, 4.487998], [7.638959, -1.155918, 15.026965], [7.788417, 3.445051, 13.804139], [6.241489, 1.127241, 13.463029], [7.89539, -1.003063, 12.569224], [6.271098, 3.878851, 11.774332], [7.838949, 1.761544, 11.209673], [6.287239, -0.317675, 10.509885], [7.863084, 4.535128, 9.713393], [6.265211, 2.471112, 9.017209], [7.852709, 0.342916, 8.474496], [6.3549, 5.21968, 7.69428], [7.785162, 3.055117, 6.651216], [6.206427, 0.804313, 6.470988], [9.176624, 5.206679, 5.260373], [3.036247, -1.717259, 14.141112]]}, "relaxed_by_dft_angstrom": {"symbols": ["Mo", "Mo", "Mo", "Mo", "Mo", "Mo", "Mo", "Mo", "Mo", "Mo", "Mo", "Mo", "Mo", "Mo", "Mo", "Mo", "Mo", "Mo", "Mo", "Mo", "Mo", "Mo", "Mo", "Mo", "Mo", "Mo", "Mo", "Mo", "Mo", "Mo", "Mo", "Mo", "Mo", "Mo", "Mo", "Mo", "Mo", "Mo", "Mo", "Mo", "Mo", "Mo", "Mo", "Mo", "Mo", "Mo", "Mo", "Mo", "Mo", "Mo", "Mo", "Mo", "Mo", "Mo", "Mo", "Mo", "Mo", "Mo", "Mo", "Mo", "Mo", "Mo", "Mo", "Mo", "Mo", "Mo", "Mo", "Mo", "Mo", "Mo", "Mo", "Mo", "Mo", "Mo", "Mo", "Mo", "Mo", "Mo", "Mo", "Mo", "Mo", "Mo", "Mo", "Mo", "Li"], "cell": [[9.4533, 0.0, 0.0], [0.0, 7.046074, 0.0], [0.0, -3.053299, 20.233088]], "positions": [[3.030213, 3.539033, 15.838475], [1.451194, 1.337389, 16.318337], [3.012121, -0.675306, 16.947549], [1.436084, 4.25218, 17.835486], [2.996145, 2.098853, 18.489019], [1.433829, 0.02391, 19.220235], [2.985113, -2.090119, 19.898444], [1.408916, 5.883555, 0.388052], [2.976681, 3.782837, 1.098178], [1.399576, 1.679255, 1.798421], [2.958294, -0.429884, 2.472828], [1.372562, 4.469446, 3.228414], [2.9639, 2.413458, 3.937787], [1.375254, 0.258414, 4.513908], [0.867656, -1.15074, 15.00732], [1.499977, 3.266544, 13.812382], [9.356912, 1.107888, 13.464892], [1.481513, -0.990769, 12.451585], [9.401783, 3.923749, 11.790838], [1.528865, 1.800329, 11.190011], [9.40948, -0.268787, 10.500798], [1.561151, 4.574046, 9.691541], [9.40153, 2.542186, 9.008408], [1.539757, 0.418964, 8.4857], [0.096778, 5.284349, 7.684548], [1.439609, 3.044902, 6.275593], [9.318273, 0.827651, 6.491039], [2.850756, 5.152325, 5.280118], [6.202779, 3.517601, 15.854605], [4.591918, 1.345196, 16.322248], [6.178194, -0.688068, 17.277004], [4.583611, 4.25152, 17.836942], [6.144449, 2.103812, 18.528203], [4.547696, 0.023025, 19.219411], [6.132379, -2.11076, 19.9646], [4.553345, 5.884827, 0.385659], [6.121618, 3.780042, 1.114121], [4.539774, 1.677801, 1.795393], [6.107941, -0.435904, 2.482268], [4.51336, 4.468935, 3.216445], [6.107463, 2.4235, 3.941675], [4.525722, 0.258332, 4.509492], [5.191324, -1.118217, 15.03461], [4.628884, 3.266659, 13.816405], [3.071199, 1.080367, 13.532449], [4.693978, -0.995208, 12.468941], [3.08797, 3.908643, 11.788277], [4.67265, 1.79514, 11.197295], [3.110166, -0.276795, 10.529264], [4.721841, 4.57134, 9.712927], [3.102422, 2.538102, 9.00783], [4.697611, 0.409304, 8.487576], [3.247016, 5.276716, 7.709215], [4.617204, 3.072558, 6.236217], [3.029166, 0.811519, 6.479398], [6.005859, 5.165521, 5.247736], [9.308758, 3.507655, 15.858539], [7.745798, 1.350627, 16.311872], [9.298218, -0.687784, 17.261696], [7.735448, 4.211915, 17.88803], [9.305339, 2.102529, 18.528077], [7.722709, 0.020977, 19.259476], [9.291456, -2.111014, 19.963147], [7.709021, 5.873529, 0.414092], [9.289961, 3.780197, 1.115425], [7.699055, 1.683328, 1.810405], [9.263682, -0.436651, 2.48706], [7.668036, 4.464899, 3.237618], [9.273255, 2.416006, 3.947238], [7.672416, 0.273514, 4.511704], [7.748032, -1.191874, 15.082534], [7.796007, 3.369852, 13.810189], [6.24391, 1.10535, 13.467727], [7.837815, -0.994332, 12.583166], [6.238753, 3.927457, 11.797267], [7.82856, 1.798418, 11.21381], [6.261955, -0.268796, 10.514413], [7.865235, 4.575621, 9.727671], [6.256325, 2.541088, 9.024333], [7.838208, 0.381914, 8.497429], [6.375926, 5.274755, 7.717096], [7.762473, 3.130677, 6.746283], [6.181079, 0.863496, 6.487613], [9.141764, 5.156728, 5.262238], [3.049487, -1.669863, 14.184653]]}}], "run_times": ["r²SCAN equation of state in the DFT code (1 atoms): 13 s on 16 vCPUs (Intel Xeon).", "vibrations with the learned potential PET-OMat (128 atoms): 84 s on 16 vCPUs (AMD EPYC).", "search for sites, and vibrations, with the learned potential PET-OMat, 4 runs (84 to 128 atoms): 121 to 231 s each on 16 vCPUs (AMD EPYC).", "r²SCAN relaxation, 10 runs (84 to 128 atoms): 46 to 3,005 s each on 16 vCPUs (AMD EPYC, Intel Xeon).", "search for the boundary's structure with the learned potential PET-OMat, 3 runs (84 to 108 atoms): 34 to 50 s each on 16 vCPUs (AMD EPYC).", "r²SCAN relaxation, 4 runs (96 to 97 atoms): 144 to 592 s each on 60 vCPUs (AMD EPYC, Intel Xeon)."]}